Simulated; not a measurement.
{"material": "Zr in Cu at 500 K", "family": "solutes at the grain boundaries of a chip's metals", "design": {"metal": "Cu", "solute": "Zr", "kelvin": 500}, "subject": "A solute's segregation to high-angle grain boundaries of a metal", "method": "The DFT code: r²SCAN with PAW at 420 eV and Gaussian smearing of 0.2 eV, extrapolated to none, with spin where the host is Ni, and a starting spin on solutes that may keep one. One solute lies in a cube of 108 atoms, or at one of three high-angle boundaries in a periodic bicrystal of 88 to 100. The learned potential PET-OMat (or PET-MAD, for O and F in Ni) picks up to four sites at each, and DFT relaxes them. The boundaries' widths, the harmonic vibrations and the thermal expansion come from such a potential. White and Coghlan's isotherm combines the sites. Each energy is corrected, from DFT's stress, for the strain that the cell would release if the grain could swell or the boundary widen. The boundary's stiffness is the potential's.", "check_against_measurements": {"summary": "Fourteen pairs, eleven in Cu or Ni and one each in Al, Pt and Nb, were compared with tracer diffusion, Auger spectra, microanalysis and boundary energies (among them Divinski and co-workers' on Ag, Bi, Ge and Ni in Cu), whose methods can differ by 0.3 eV, and by 0.9 for Fe in Cu. The change between two solutes, which was tested only in Cu and Ni, was 0.28 eV off, against 0.46 for predicting no change (in Cu alone, 0.27 against 0.34), with 17 of 18 large changes in the right direction, and our values were on average 0.2 eV too strong, and up to 0.5, or 0.7 for Co in Nb, a metal that isn't offered because one of our boundaries in it is unsound. The measured values were about 0.6 of ours, so the error grows with the strength, and none stronger than −1.1 eV was checked outside Fe. In Fe, which isn't offered, ten pairs did worse than predicting no change (0.55 against 0.35). Six more pairs, whose measurements are probably only bounds, came out 0.2 to 0.7 eV stronger than those, and nothing checks a solute in Ag, the deepest site or the added volume. The clean boundaries' energies, which the reports print, failed a check against hot metals (0.92 J/m² in Cu, against 0.63).", "properties": {"free energy of segregation to the boundaries": {"bar": "missed, with an error in a change of 0.28 eV on the fourteen pairs that we picked after seeing the measurements and before calculating, which is just at the bar and beats the 0.46 of predicting no change, and of 0.47 eV, with 12 of 18 large changes in the right direction, under the rules as first written, where predicting no change gives 0.39", "least_change_taken_as_resolved": "0.55 eV"}}, "failed": {"a clean boundary's energy": "an error in a change of 0.60 in the logarithm, against a bar of 0.30 and 0.50 for predicting no change"}}, "limits": "Three ordered boundaries stand for a polycrystal's. The sites fill independently, so solutes neither attract nor repel one another, beyond their own images 7 to 10 Å away. Whether the solute would dissolve or precipitate isn't tested. A site is set aside if the boundary rebuilds around it and stays so without the solute. In the small cell one grain can slide about 1 Å towards a solute. Such sites are kept, and their number is rough. A solute with no preference comes out near −0.05 eV, since the sites that are counted can make several monolayers. A solute with spin starts from one state in each cell, and no lower one is sought. In test cells of non-magnetic metals, of which only Cu's had a grain boundary, other starts lowered none by more than 0.13 eV, except Co in Au (0.7 eV).", "values": [{"property": "volume that one dissolved atom adds", "value": 11.84, "unit": "Å³"}, {"property": "free energy of segregation to the boundaries", "value": -1.062, "unit": "eV"}, {"property": "segregation energy at the deepest site that was calculated", "value": -1.217, "unit": "eV"}], "free_energy_of_segregation_eV_by_kelvin": {"400": -1.086, "500": -1.062, "600": -1.04, "700": -1.018, "800": -1.0, "900": -0.986}, "report": "Cu is fcc here, with a = 3.577 Å and a bulk modulus of 163 GPa.\nIn the grain, Zr (in place of one Cu, 12 neighbours at 2.63 Å and the next at 3.56) changes the volume by +11.84 Å³, or +103% of one Cu atom's. The learned potential PET-OMat relaxed that cell, and r²SCAN relaxed it further.\nThe energy to move one Zr from the grain to each site, without vibrations, so that a negative one attracts it. The learned potential PET-OMat picked and first relaxed these sites, and r²SCAN in the DFT code relaxed them further wherever its forces asked for that. A site's number names a place in that clean boundary, and is the same for every solute in this metal. Its count can take in other sites that are nearly alike.\n  Σ5(210) tilt, clean 1.04 J/m² at 0 K:\n    -1.22 eV, counted as 14.0 sites/nm² (in place of one Cu, 0.5 Å from site 2, 15 neighbours at 2.59–3.05 Å and the next at 3.58)\n    -1.13 eV, counted as 7.0 sites/nm² (in place of one Cu, 0.0 Å from site 3, 12 neighbours at 2.70–2.78 Å and the next at 3.44)\n    Sites set aside, since the metal stayed rebuilt in the potential once the solute was gone: 1.\n  Σ9(221) tilt, clean 0.86 J/m² at 0 K:\n    -0.76 eV, counted as 5.2 sites/nm² (in place of one Cu, 0.5 Å from site 3, with like sites only 2.53 Å apart, 15 neighbours at 2.49–3.26 Å and the next at 3.51)\n    -0.74 eV, counted as 5.2 sites/nm² (in place of one Cu, 0.5 Å from site 4, with like sites only 2.53 Å apart, 13 neighbours at 2.50–3.05 Å and the next at 3.27)\n    -0.49 eV, counted as 5.2 sites/nm² (in place of one Cu, 0.4 Å from site 9, with like sites only 2.53 Å apart, 13 neighbours at 2.61–3.00 Å and the next at 3.32), with an unstable mode in the potential\n    Sites set aside, since the metal stayed rebuilt in the potential once the solute was gone: 1.\n  Σ5(100) twist, clean 0.87 J/m² at 0 K:\n    -0.95 eV, counted as 6.3 sites/nm² (in place of one Cu, 0.2 Å from site 4, 12 neighbours at 2.70–2.73 Å and the next at 3.43)\n    -0.89 eV, counted as 6.3 sites/nm² (in place of one Cu, 0.0 Å from site 2, 12 neighbours at 2.70–2.75 Å and the next at 3.43)\nTo the three boundaries together, at 500 K and a quarter of a monolayer, the free energy of segregation is -1.06 eV. It would be -1.11 without the vibrations and thermal expansion, which are the learned potential's, on the structures that it relaxed.", "cells": [{"cell": "clean grain", "dft_version": "0.2.0", "k_mesh": [6, 6, 6], "energy_eV": -716173.368090774, "stress_GPa": [[-0.0239, 0.0, -0.0], [0.0, -0.0239, -0.0], [-0.0, -0.0, -0.0239]], "total_site_moment_bohr_magnetons": 0.0, "start_made_by": "the ideal lattice", "start_angstrom": {"symbols": ["Cu", "Cu", "Cu", "Cu", "Cu", "Cu", "Cu", "Cu", "Cu", "Cu", "Cu", "Cu", "Cu", "Cu", "Cu", "Cu", "Cu", "Cu", "Cu", "Cu", "Cu", "Cu", "Cu", "Cu", "Cu", "Cu", "Cu", "Cu", "Cu", "Cu", "Cu", "Cu", "Cu", "Cu", "Cu", "Cu", "Cu", "Cu", "Cu", "Cu", "Cu", "Cu", "Cu", "Cu", "Cu", "Cu", "Cu", "Cu", "Cu", "Cu", "Cu", "Cu", "Cu", "Cu", "Cu", "Cu", "Cu", "Cu", "Cu", "Cu", "Cu", "Cu", "Cu", "Cu", "Cu", "Cu", "Cu", "Cu", "Cu", "Cu", "Cu", "Cu", "Cu", "Cu", "Cu", "Cu", "Cu", "Cu", "Cu", "Cu", "Cu", "Cu", "Cu", "Cu", "Cu", "Cu", "Cu", "Cu", "Cu", "Cu", "Cu", "Cu", "Cu", "Cu", "Cu", "Cu", "Cu", "Cu", "Cu", "Cu", "Cu", "Cu", "Cu", "Cu", "Cu", "Cu", "Cu", "Cu"], "cell": [[10.7304, 0.0, 0.0], [0.0, 10.7304, 0.0], [0.0, 0.0, 10.7304]], "positions": [[0.0, 0.0, 0.0], [0.0, 1.7884, 1.7884], [1.7884, 0.0, 1.7884], [1.7884, 1.7884, 0.0], [0.0, 0.0, 3.5768], [0.0, 1.7884, 5.3652], [1.7884, 0.0, 5.3652], [1.7884, 1.7884, 3.5768], [0.0, 0.0, 7.1536], [0.0, 1.7884, 8.942], [1.7884, 0.0, 8.942], [1.7884, 1.7884, 7.1536], [0.0, 3.5768, 0.0], [0.0, 5.3652, 1.7884], [1.7884, 3.5768, 1.7884], [1.7884, 5.3652, 0.0], [0.0, 3.5768, 3.5768], [0.0, 5.3652, 5.3652], [1.7884, 3.5768, 5.3652], [1.7884, 5.3652, 3.5768], [0.0, 3.5768, 7.1536], [0.0, 5.3652, 8.942], [1.7884, 3.5768, 8.942], [1.7884, 5.3652, 7.1536], [0.0, 7.1536, 0.0], [0.0, 8.942, 1.7884], [1.7884, 7.1536, 1.7884], [1.7884, 8.942, 0.0], [0.0, 7.1536, 3.5768], [0.0, 8.942, 5.3652], [1.7884, 7.1536, 5.3652], [1.7884, 8.942, 3.5768], [0.0, 7.1536, 7.1536], [0.0, 8.942, 8.942], [1.7884, 7.1536, 8.942], [1.7884, 8.942, 7.1536], [3.5768, 0.0, 0.0], [3.5768, 1.7884, 1.7884], [5.3652, 0.0, 1.7884], [5.3652, 1.7884, 0.0], [3.5768, 0.0, 3.5768], [3.5768, 1.7884, 5.3652], [5.3652, 0.0, 5.3652], [5.3652, 1.7884, 3.5768], [3.5768, 0.0, 7.1536], [3.5768, 1.7884, 8.942], [5.3652, 0.0, 8.942], [5.3652, 1.7884, 7.1536], [3.5768, 3.5768, 0.0], [3.5768, 5.3652, 1.7884], [5.3652, 3.5768, 1.7884], [5.3652, 5.3652, 0.0], [3.5768, 3.5768, 3.5768], [3.5768, 5.3652, 5.3652], [5.3652, 3.5768, 5.3652], [5.3652, 5.3652, 3.5768], [3.5768, 3.5768, 7.1536], [3.5768, 5.3652, 8.942], [5.3652, 3.5768, 8.942], [5.3652, 5.3652, 7.1536], [3.5768, 7.1536, 0.0], [3.5768, 8.942, 1.7884], [5.3652, 7.1536, 1.7884], [5.3652, 8.942, 0.0], [3.5768, 7.1536, 3.5768], [3.5768, 8.942, 5.3652], [5.3652, 7.1536, 5.3652], [5.3652, 8.942, 3.5768], [3.5768, 7.1536, 7.1536], [3.5768, 8.942, 8.942], [5.3652, 7.1536, 8.942], [5.3652, 8.942, 7.1536], [7.1536, 0.0, 0.0], [7.1536, 1.7884, 1.7884], [8.942, 0.0, 1.7884], [8.942, 1.7884, 0.0], [7.1536, 0.0, 3.5768], [7.1536, 1.7884, 5.3652], [8.942, 0.0, 5.3652], [8.942, 1.7884, 3.5768], [7.1536, 0.0, 7.1536], [7.1536, 1.7884, 8.942], [8.942, 0.0, 8.942], [8.942, 1.7884, 7.1536], [7.1536, 3.5768, 0.0], [7.1536, 5.3652, 1.7884], [8.942, 3.5768, 1.7884], [8.942, 5.3652, 0.0], [7.1536, 3.5768, 3.5768], [7.1536, 5.3652, 5.3652], [8.942, 3.5768, 5.3652], [8.942, 5.3652, 3.5768], [7.1536, 3.5768, 7.1536], [7.1536, 5.3652, 8.942], [8.942, 3.5768, 8.942], [8.942, 5.3652, 7.1536], [7.1536, 7.1536, 0.0], [7.1536, 8.942, 1.7884], [8.942, 7.1536, 1.7884], [8.942, 8.942, 0.0], [7.1536, 7.1536, 3.5768], [7.1536, 8.942, 5.3652], [8.942, 7.1536, 5.3652], [8.942, 8.942, 3.5768], [7.1536, 7.1536, 7.1536], [7.1536, 8.942, 8.942], [8.942, 7.1536, 8.942], [8.942, 8.942, 7.1536]]}, "relaxed_by_dft_angstrom": {"symbols": ["Cu", "Cu", "Cu", "Cu", "Cu", "Cu", "Cu", "Cu", "Cu", "Cu", "Cu", "Cu", "Cu", "Cu", "Cu", "Cu", "Cu", "Cu", "Cu", "Cu", "Cu", "Cu", "Cu", "Cu", "Cu", "Cu", "Cu", "Cu", "Cu", "Cu", "Cu", "Cu", "Cu", "Cu", "Cu", "Cu", "Cu", "Cu", "Cu", "Cu", "Cu", "Cu", "Cu", "Cu", "Cu", "Cu", "Cu", "Cu", "Cu", "Cu", "Cu", "Cu", "Cu", "Cu", "Cu", "Cu", "Cu", "Cu", "Cu", "Cu", "Cu", "Cu", "Cu", "Cu", "Cu", "Cu", "Cu", "Cu", "Cu", "Cu", "Cu", "Cu", "Cu", "Cu", "Cu", "Cu", "Cu", "Cu", "Cu", "Cu", "Cu", "Cu", "Cu", "Cu", "Cu", "Cu", "Cu", "Cu", "Cu", "Cu", "Cu", "Cu", "Cu", "Cu", "Cu", "Cu", "Cu", "Cu", "Cu", "Cu", "Cu", "Cu", "Cu", "Cu", "Cu", "Cu", "Cu", "Cu"], "cell": [[10.7304, 0.0, 0.0], [0.0, 10.7304, 0.0], [0.0, 0.0, 10.7304]], "positions": [[-0.0, -0.0, -0.0], [-0.0, 1.7884, 1.7884], [1.7884, -0.0, 1.7884], [1.7884, 1.7884, -0.0], [-0.0, -0.0, 3.5768], [-0.0, 1.7884, 5.3652], [1.7884, -0.0, 5.3652], [1.7884, 1.7884, 3.5768], [-0.0, -0.0, 7.1536], [-0.0, 1.7884, 8.942], [1.7884, -0.0, 8.942], [1.7884, 1.7884, 7.1536], [-0.0, 3.5768, -0.0], [-0.0, 5.3652, 1.7884], [1.7884, 3.5768, 1.7884], [1.7884, 5.3652, -0.0], [-0.0, 3.5768, 3.5768], [-0.0, 5.3652, 5.3652], [1.7884, 3.5768, 5.3652], [1.7884, 5.3652, 3.5768], [-0.0, 3.5768, 7.1536], [-0.0, 5.3652, 8.942], [1.7884, 3.5768, 8.942], [1.7884, 5.3652, 7.1536], [-0.0, 7.1536, -0.0], [-0.0, 8.942, 1.7884], [1.7884, 7.1536, 1.7884], [1.7884, 8.942, -0.0], [-0.0, 7.1536, 3.5768], [-0.0, 8.942, 5.3652], [1.7884, 7.1536, 5.3652], [1.7884, 8.942, 3.5768], [-0.0, 7.1536, 7.1536], [-0.0, 8.942, 8.942], [1.7884, 7.1536, 8.942], [1.7884, 8.942, 7.1536], [3.5768, -0.0, -0.0], [3.5768, 1.7884, 1.7884], [5.3652, -0.0, 1.7884], [5.3652, 1.7884, -0.0], [3.5768, -0.0, 3.5768], [3.5768, 1.7884, 5.3652], [5.3652, -0.0, 5.3652], [5.3652, 1.7884, 3.5768], [3.5768, -0.0, 7.1536], [3.5768, 1.7884, 8.942], [5.3652, -0.0, 8.942], [5.3652, 1.7884, 7.1536], [3.5768, 3.5768, -0.0], [3.5768, 5.3652, 1.7884], [5.3652, 3.5768, 1.7884], [5.3652, 5.3652, -0.0], [3.5768, 3.5768, 3.5768], [3.5768, 5.3652, 5.3652], [5.3652, 3.5768, 5.3652], [5.3652, 5.3652, 3.5768], [3.5768, 3.5768, 7.1536], [3.5768, 5.3652, 8.942], [5.3652, 3.5768, 8.942], [5.3652, 5.3652, 7.1536], [3.5768, 7.1536, -0.0], [3.5768, 8.942, 1.7884], [5.3652, 7.1536, 1.7884], [5.3652, 8.942, -0.0], [3.5768, 7.1536, 3.5768], [3.5768, 8.942, 5.3652], [5.3652, 7.1536, 5.3652], [5.3652, 8.942, 3.5768], [3.5768, 7.1536, 7.1536], [3.5768, 8.942, 8.942], [5.3652, 7.1536, 8.942], [5.3652, 8.942, 7.1536], [7.1536, -0.0, -0.0], [7.1536, 1.7884, 1.7884], [8.942, -0.0, 1.7884], [8.942, 1.7884, -0.0], [7.1536, -0.0, 3.5768], [7.1536, 1.7884, 5.3652], [8.942, -0.0, 5.3652], [8.942, 1.7884, 3.5768], [7.1536, -0.0, 7.1536], [7.1536, 1.7884, 8.942], [8.942, -0.0, 8.942], [8.942, 1.7884, 7.1536], [7.1536, 3.5768, -0.0], [7.1536, 5.3652, 1.7884], [8.942, 3.5768, 1.7884], [8.942, 5.3652, -0.0], [7.1536, 3.5768, 3.5768], [7.1536, 5.3652, 5.3652], [8.942, 3.5768, 5.3652], [8.942, 5.3652, 3.5768], [7.1536, 3.5768, 7.1536], [7.1536, 5.3652, 8.942], [8.942, 3.5768, 8.942], [8.942, 5.3652, 7.1536], [7.1536, 7.1536, -0.0], [7.1536, 8.942, 1.7884], [8.942, 7.1536, 1.7884], [8.942, 8.942, -0.0], [7.1536, 7.1536, 3.5768], [7.1536, 8.942, 5.3652], [8.942, 7.1536, 5.3652], [8.942, 8.942, 3.5768], [7.1536, 7.1536, 7.1536], [7.1536, 8.942, 8.942], [8.942, 7.1536, 8.942], [8.942, 8.942, 7.1536]]}}, {"cell": "grain with one Zr", "site": "in place of one Cu, 12 neighbours at 2.63 Å and the next at 3.56", "energy_from_the_grain_eV": 0.0, "k_mesh": [6, 6, 6], "energy_eV": -713736.6725125697, "stress_GPa": [[-1.5878, 0.0, -0.0], [0.0, -1.5878, -0.0], [-0.0, -0.0, -1.5878]], "total_site_moment_bohr_magnetons": 0.0, "start_made_by": "relaxation in the learned potential PET-OMat", "start_angstrom": {"symbols": ["Zr", "Cu", "Cu", "Cu", "Cu", "Cu", "Cu", "Cu", "Cu", "Cu", "Cu", "Cu", "Cu", "Cu", "Cu", "Cu", "Cu", "Cu", "Cu", "Cu", "Cu", "Cu", "Cu", "Cu", "Cu", "Cu", "Cu", "Cu", "Cu", "Cu", "Cu", "Cu", "Cu", "Cu", "Cu", "Cu", "Cu", "Cu", "Cu", "Cu", "Cu", "Cu", "Cu", "Cu", "Cu", "Cu", "Cu", "Cu", "Cu", "Cu", "Cu", "Cu", "Cu", "Cu", "Cu", "Cu", "Cu", "Cu", "Cu", "Cu", "Cu", "Cu", "Cu", "Cu", "Cu", "Cu", "Cu", "Cu", "Cu", "Cu", "Cu", "Cu", "Cu", "Cu", "Cu", "Cu", "Cu", "Cu", "Cu", "Cu", "Cu", "Cu", "Cu", "Cu", "Cu", "Cu", "Cu", "Cu", "Cu", "Cu", "Cu", "Cu", "Cu", "Cu", "Cu", "Cu", "Cu", "Cu", "Cu", "Cu", "Cu", "Cu", "Cu", "Cu", "Cu", "Cu", "Cu", "Cu"], "cell": [[10.7304, 0.0, 0.0], [0.0, 10.7304, 0.0], [0.0, 0.0, 10.7304]], "positions": [[0.001141, 0.002503, 0.005775], [0.001141, 1.858302, 1.861574], [1.85694, 0.002503, 1.861574], [1.85694, 1.858302, 0.005775], [0.001141, 0.002503, 3.571205], [0.001141, 1.789416, 5.370975], [1.788055, 0.002503, 5.370975], [1.801853, 1.803214, 3.600588], [0.001141, 0.002503, 7.170745], [0.001141, 1.858302, 8.880376], [1.85694, 0.002503, 8.880376], [1.801853, 1.803214, 7.141362], [0.001141, 3.567933, 0.005775], [0.001141, 5.367703, 1.792688], [1.801853, 3.597316, 1.806486], [1.788055, 5.367703, 0.005775], [0.001141, 3.608826, 3.612098], [0.001141, 5.367703, 5.370975], [1.796607, 3.585421, 5.370975], [1.796607, 5.367703, 3.588693], [0.001141, 3.608826, 7.129852], [0.001141, 5.367703, 8.949262], [1.801853, 3.597316, 8.935464], [1.796607, 5.367703, 7.153257], [0.001141, 7.167474, 0.005775], [0.001141, 8.877104, 1.861574], [1.801853, 7.13809, 1.806486], [1.85694, 8.877104, 0.005775], [0.001141, 7.12658, 3.612098], [0.001141, 8.94599, 5.370975], [1.796607, 7.149985, 5.370975], [1.801853, 8.932192, 3.600588], [0.001141, 7.12658, 7.129852], [0.001141, 8.877104, 8.880376], [1.801853, 7.13809, 8.935464], [1.801853, 8.932192, 7.141362], [3.566571, 0.002503, 0.005775], [3.595954, 1.803214, 1.806486], [5.366341, 0.002503, 1.792688], [5.366341, 1.789416, 0.005775], [3.607465, 0.002503, 3.612098], [3.584059, 1.797969, 5.370975], [5.366341, 0.002503, 5.370975], [5.366341, 1.797969, 3.588693], [3.607465, 0.002503, 7.129852], [3.595954, 1.803214, 8.935464], [5.366341, 0.002503, 8.949262], [5.366341, 1.797969, 7.153257], [3.607465, 3.608826, 0.005775], [3.584059, 5.367703, 1.801241], [5.366341, 3.585421, 1.801241], [5.366341, 5.367703, 0.005775], [3.584327, 3.585688, 3.58896], [3.583099, 5.367703, 5.370975], [5.366341, 3.584461, 5.370975], [5.366341, 5.367703, 3.587733], [3.584327, 3.585688, 7.15299], [3.584059, 5.367703, 8.940709], [5.366341, 3.585421, 8.940709], [5.366341, 5.367703, 7.154217], [3.607465, 7.12658, 0.005775], [3.595954, 8.932192, 1.806486], [5.366341, 7.149985, 1.801241], [5.366341, 8.94599, 0.005775], [3.584327, 7.149718, 3.58896], [3.584059, 8.937437, 5.370975], [5.366341, 7.150945, 5.370975], [5.366341, 8.937437, 3.588693], [3.584327, 7.149718, 7.15299], [3.595954, 8.932192, 8.935464], [5.366341, 7.149985, 8.940709], [5.366341, 8.937437, 7.153257], [7.166112, 0.002503, 0.005775], [7.136728, 1.803214, 1.806486], [8.875742, 0.002503, 1.861574], [8.875742, 1.858302, 0.005775], [7.125218, 0.002503, 3.612098], [7.148624, 1.797969, 5.370975], [8.944628, 0.002503, 5.370975], [8.93083, 1.803214, 3.600588], [7.125218, 0.002503, 7.129852], [7.136728, 1.803214, 8.935464], [8.875742, 0.002503, 8.880376], [8.93083, 1.803214, 7.141362], [7.125218, 3.608826, 0.005775], [7.148624, 5.367703, 1.801241], [8.93083, 3.597316, 1.806486], [8.944628, 5.367703, 0.005775], [7.148356, 3.585688, 3.58896], [7.149584, 5.367703, 5.370975], [8.936075, 3.585421, 5.370975], [8.936075, 5.367703, 3.588693], [7.148356, 3.585688, 7.15299], [7.148624, 5.367703, 8.940709], [8.93083, 3.597316, 8.935464], [8.936075, 5.367703, 7.153257], [7.125218, 7.12658, 0.005775], [7.136728, 8.932192, 1.806486], [8.93083, 7.13809, 1.806486], [8.875742, 8.877104, 0.005775], [7.148356, 7.149718, 3.58896], [7.148624, 8.937437, 5.370975], [8.936075, 7.149985, 5.370975], [8.93083, 8.932192, 3.600588], [7.148356, 7.149718, 7.15299], [7.136728, 8.932192, 8.935464], [8.93083, 7.13809, 8.935464], [8.93083, 8.932192, 7.141362]]}, "relaxed_by_dft_angstrom": {"symbols": ["Zr", "Cu", "Cu", "Cu", "Cu", "Cu", "Cu", "Cu", "Cu", "Cu", "Cu", "Cu", "Cu", "Cu", "Cu", "Cu", "Cu", "Cu", "Cu", "Cu", "Cu", "Cu", "Cu", "Cu", "Cu", "Cu", "Cu", "Cu", "Cu", "Cu", "Cu", "Cu", "Cu", "Cu", "Cu", "Cu", "Cu", "Cu", "Cu", "Cu", "Cu", "Cu", "Cu", "Cu", "Cu", "Cu", "Cu", "Cu", "Cu", "Cu", "Cu", "Cu", "Cu", "Cu", "Cu", "Cu", "Cu", "Cu", "Cu", "Cu", "Cu", "Cu", "Cu", "Cu", "Cu", "Cu", "Cu", "Cu", "Cu", "Cu", "Cu", "Cu", "Cu", "Cu", "Cu", "Cu", "Cu", "Cu", "Cu", "Cu", "Cu", "Cu", "Cu", "Cu", "Cu", "Cu", "Cu", "Cu", "Cu", "Cu", "Cu", "Cu", "Cu", "Cu", "Cu", "Cu", "Cu", "Cu", "Cu", "Cu", "Cu", "Cu", "Cu", "Cu", "Cu", "Cu", "Cu", "Cu"], "cell": [[10.7304, 0.0, 0.0], [0.0, 10.7304, 0.0], [0.0, 0.0, 10.7304]], "positions": [[0.001141, 0.002503, 0.005775], [0.001141, 1.865447, 1.868719], [1.864085, 0.002503, 1.868719], [1.864085, 1.865447, 0.005775], [0.001141, 0.002503, 3.570452], [0.001141, 1.788845, 5.370975], [1.787483, 0.002503, 5.370975], [1.802861, 1.804223, 3.602414], [0.001141, 0.002503, 7.171498], [0.001141, 1.865447, 8.873231], [1.864085, 0.002503, 8.873231], [1.802861, 1.804223, 7.139536], [0.001141, 3.56718, 0.005775], [0.001141, 5.367703, 1.792117], [1.802861, 3.599142, 1.807495], [1.787483, 5.367703, 0.005775], [0.001141, 3.610299, 3.613571], [0.001141, 5.367703, 5.370975], [1.797254, 3.586365, 5.370975], [1.797254, 5.367703, 3.589637], [0.001141, 3.610299, 7.128379], [0.001141, 5.367703, 8.949833], [1.802861, 3.599142, 8.934455], [1.797254, 5.367703, 7.152313], [0.001141, 7.168226, 0.005775], [0.001141, 8.869959, 1.868719], [1.802861, 7.136264, 1.807495], [1.864085, 8.869959, 0.005775], [0.001141, 7.125107, 3.613571], [0.001141, 8.946561, 5.370975], [1.797254, 7.149041, 5.370975], [1.802861, 8.931183, 3.602414], [0.001141, 7.125107, 7.128379], [0.001141, 8.869959, 8.873231], [1.802861, 7.136264, 8.934455], [1.802861, 8.931183, 7.139536], [3.565818, 0.002503, 0.005775], [3.59778, 1.804223, 1.807495], [5.366341, 0.002503, 1.792117], [5.366341, 1.788845, 0.005775], [3.608937, 0.002503, 3.613571], [3.585003, 1.798616, 5.370975], [5.366341, 0.002503, 5.370975], [5.366341, 1.798616, 3.589637], [3.608937, 0.002503, 7.128379], [3.59778, 1.804223, 8.934455], [5.366341, 0.002503, 8.949833], [5.366341, 1.798616, 7.152313], [3.608937, 3.610299, 0.005775], [3.585003, 5.367703, 1.801888], [5.366341, 3.586365, 1.801888], [5.366341, 5.367703, 0.005775], [3.584706, 3.586068, 3.58934], [3.583874, 5.367703, 5.370975], [5.366341, 3.585236, 5.370975], [5.366341, 5.367703, 3.588508], [3.584706, 3.586068, 7.15261], [3.585003, 5.367703, 8.940062], [5.366341, 3.586365, 8.940062], [5.366341, 5.367703, 7.153442], [3.608937, 7.125107, 0.005775], [3.59778, 8.931183, 1.807495], [5.366341, 7.149041, 1.801888], [5.366341, 8.946561, 0.005775], [3.584706, 7.149338, 3.58934], [3.585003, 8.93679, 5.370975], [5.366341, 7.15017, 5.370975], [5.366341, 8.93679, 3.589637], [3.584706, 7.149338, 7.15261], [3.59778, 8.931183, 8.934455], [5.366341, 7.149041, 8.940062], [5.366341, 8.93679, 7.152313], [7.166864, 0.002503, 0.005775], [7.134902, 1.804223, 1.807495], [8.868597, 0.002503, 1.868719], [8.868597, 1.865447, 0.005775], [7.123746, 0.002503, 3.613571], [7.147679, 1.798616, 5.370975], [8.945199, 0.002503, 5.370975], [8.929821, 1.804223, 3.602414], [7.123746, 0.002503, 7.128379], [7.134902, 1.804223, 8.934455], [8.868597, 0.002503, 8.873231], [8.929821, 1.804223, 7.139536], [7.123746, 3.610299, 0.005775], [7.147679, 5.367703, 1.801888], [8.929821, 3.599142, 1.807495], [8.945199, 5.367703, 0.005775], [7.147976, 3.586068, 3.58934], [7.148808, 5.367703, 5.370975], [8.935428, 3.586365, 5.370975], [8.935428, 5.367703, 3.589637], [7.147976, 3.586068, 7.15261], [7.147679, 5.367703, 8.940062], [8.929821, 3.599142, 8.934455], [8.935428, 5.367703, 7.152313], [7.123746, 7.125107, 0.005775], [7.134902, 8.931183, 1.807495], [8.929821, 7.136264, 1.807495], [8.868597, 8.869959, 0.005775], [7.147976, 7.149338, 3.58934], [7.147679, 8.93679, 5.370975], [8.935428, 7.149041, 5.370975], [8.929821, 8.931183, 3.602414], [7.147976, 7.149338, 7.15261], [7.134902, 8.931183, 8.934455], [8.929821, 7.136264, 8.934455], [8.929821, 8.931183, 7.139536]]}}, {"cell": "clean Σ5(210) tilt boundary", "dft_version": "0.2.0", "k_mesh": [5, 4, 2], "energy_eV": -583541.2245810655, "stress_GPa": [[1.6863, 0.0022, -0.0422], [0.0022, 2.2322, -0.0148], [-0.0422, -0.0148, 0.4077]], "total_site_moment_bohr_magnetons": 0.0, "start_made_by": "relaxation in the learned potential PET-OMat", "start_angstrom": {"symbols": ["Cu", "Cu", "Cu", "Cu", "Cu", "Cu", "Cu", "Cu", "Cu", "Cu", "Cu", "Cu", "Cu", "Cu", "Cu", "Cu", "Cu", "Cu", "Cu", "Cu", "Cu", "Cu", "Cu", "Cu", "Cu", "Cu", "Cu", "Cu", "Cu", "Cu", "Cu", "Cu", "Cu", "Cu", "Cu", "Cu", "Cu", "Cu", "Cu", "Cu", "Cu", "Cu", "Cu", "Cu", "Cu", "Cu", "Cu", "Cu", "Cu", "Cu", "Cu", "Cu", "Cu", "Cu", "Cu", "Cu", "Cu", "Cu", "Cu", "Cu", "Cu", "Cu", "Cu", "Cu", "Cu", "Cu", "Cu", "Cu", "Cu", "Cu", "Cu", "Cu", "Cu", "Cu", "Cu", "Cu", "Cu", "Cu", "Cu", "Cu", "Cu", "Cu", "Cu", "Cu", "Cu", "Cu", "Cu", "Cu"], "cell": [[7.1536, 0.0, 0.0], [0.0, 7.997968, -0.0], [1.758593, 0.866447, 18.300013]], "positions": [[3.562939, 0.94351, 14.136372], [5.345896, 2.512504, 15.267033], [3.558247, 4.099285, 15.811182], [3.557075, 1.659672, 16.693875], [5.344671, 3.305756, 17.542357], [7.162472, 0.019972, 0.011272], [1.796867, 1.599619, 0.7802], [3.584463, 3.245703, 1.628682], [3.583291, 0.806091, 2.511375], [1.795642, 2.392871, 3.055524], [1.790199, 7.960849, 4.186185], [5.35631, 2.478692, 12.999108], [3.5673, 4.066663, 12.468196], [3.568505, 1.630725, 11.571535], [5.35801, 3.269943, 10.727348], [1.781552, 0.850951, 9.980081], [3.570769, 2.452688, 9.161279], [5.359986, 4.054424, 8.342476], [1.783528, 1.635432, 7.595209], [3.573033, 3.27465, 6.751022], [3.574239, 0.838712, 5.854361], [1.785228, 2.426683, 5.32345], [5.351339, 4.942494, 14.136372], [7.134296, 6.511488, 15.267033], [5.346647, 8.098268, 15.811182], [5.345475, 5.658656, 16.693875], [7.133071, 7.30474, 17.542357], [1.797272, 4.018956, 0.011272], [3.585267, 5.598603, 0.7802], [5.372863, 7.244687, 1.628682], [5.371691, 4.805074, 2.511375], [3.584042, 6.391855, 3.055524], [3.578599, 3.961865, 4.186185], [7.14471, 6.477676, 12.999108], [5.3557, 8.065647, 12.468196], [5.356905, 5.629709, 11.571535], [7.14641, 7.268927, 10.727348], [3.569952, 4.849935, 9.980081], [5.359169, 6.451671, 9.161279], [7.148386, 8.053408, 8.342476], [3.571928, 5.634416, 7.595209], [5.361433, 7.273634, 6.751022], [5.362639, 4.837696, 5.854361], [3.573628, 6.425667, 5.32345], [7.139739, 0.94351, 14.136372], [1.769096, 2.512504, 15.267033], [7.135047, 4.099285, 15.811182], [7.133875, 1.659672, 16.693875], [1.767871, 3.305756, 17.542357], [3.585672, 0.019972, 0.011272], [5.373667, 1.599619, 0.7802], [7.161263, 3.245703, 1.628682], [7.160091, 0.806091, 2.511375], [5.372442, 2.392871, 3.055524], [5.366999, 7.960849, 4.186185], [1.77951, 2.478692, 12.999108], [7.1441, 4.066663, 12.468196], [7.145305, 1.630725, 11.571535], [1.78121, 3.269943, 10.727348], [5.358352, 0.850951, 9.980081], [7.147569, 2.452688, 9.161279], [1.783186, 4.054424, 8.342476], [5.360328, 1.635432, 7.595209], [7.149833, 3.27465, 6.751022], [7.151039, 0.838712, 5.854361], [5.362028, 2.426683, 5.32345], [1.774539, 4.942494, 14.136372], [3.557496, 6.511488, 15.267033], [1.769847, 8.098268, 15.811182], [1.768675, 5.658656, 16.693875], [3.556271, 7.30474, 17.542357], [5.374072, 4.018956, 0.011272], [7.162067, 5.598603, 0.7802], [1.796063, 7.244687, 1.628682], [1.794891, 4.805074, 2.511375], [7.160842, 6.391855, 3.055524], [7.155399, 3.961865, 4.186185], [3.56791, 6.477676, 12.999108], [1.7789, 8.065647, 12.468196], [1.780105, 5.629709, 11.571535], [3.56961, 7.268927, 10.727348], [7.146752, 4.849935, 9.980081], [1.782369, 6.451671, 9.161279], [3.571586, 8.053408, 8.342476], [7.148728, 5.634416, 7.595209], [1.784633, 7.273634, 6.751022], [1.785839, 4.837696, 5.854361], [7.150428, 6.425667, 5.32345]]}, "relaxed_by_dft_angstrom": {"symbols": ["Cu", "Cu", "Cu", "Cu", "Cu", "Cu", "Cu", "Cu", "Cu", "Cu", "Cu", "Cu", "Cu", "Cu", "Cu", "Cu", "Cu", "Cu", "Cu", "Cu", "Cu", "Cu", "Cu", "Cu", "Cu", "Cu", "Cu", "Cu", "Cu", "Cu", "Cu", "Cu", "Cu", "Cu", "Cu", "Cu", "Cu", "Cu", "Cu", "Cu", "Cu", "Cu", "Cu", "Cu", "Cu", "Cu", "Cu", "Cu", "Cu", "Cu", "Cu", "Cu", "Cu", "Cu", "Cu", "Cu", "Cu", "Cu", "Cu", "Cu", "Cu", "Cu", "Cu", "Cu", "Cu", "Cu", "Cu", "Cu", "Cu", "Cu", "Cu", "Cu", "Cu", "Cu", "Cu", "Cu", "Cu", "Cu", "Cu", "Cu", "Cu", "Cu", "Cu", "Cu", "Cu", "Cu", "Cu", "Cu"], "cell": [[7.1536, 0.0, 0.0], [0.0, 7.997968, 0.0], [1.758593, 0.866447, 18.300013]], "positions": [[3.562939, 0.94351, 14.136372], [5.345896, 2.512504, 15.267033], [3.558247, 4.099284, 15.811182], [3.557075, 1.659672, 16.693875], [5.344671, 3.305756, 17.542357], [7.162473, 0.019972, 0.011272], [1.796867, 1.599619, 0.7802], [3.584463, 3.245703, 1.628682], [3.583291, 0.806091, 2.511375], [1.795642, 2.392871, 3.055524], [1.790199, 7.960849, 4.186185], [5.35631, 2.478692, 12.999108], [3.5673, 4.066663, 12.468196], [3.568505, 1.630725, 11.571535], [5.35801, 3.269943, 10.727348], [1.781552, 0.850951, 9.980081], [3.570769, 2.452687, 9.161279], [5.359986, 4.054424, 8.342476], [1.783528, 1.635432, 7.595209], [3.573033, 3.27465, 6.751022], [3.574239, 0.838712, 5.854361], [1.785228, 2.426683, 5.32345], [5.351339, 4.942494, 14.136372], [7.134296, 6.511488, 15.267033], [5.346647, 8.098268, 15.811182], [5.345475, 5.658656, 16.693875], [7.133071, 7.30474, 17.542357], [1.797273, 4.018956, 0.011272], [3.585267, 5.598603, 0.7802], [5.372863, 7.244687, 1.628682], [5.371691, 4.805075, 2.511375], [3.584042, 6.391855, 3.055524], [3.578599, 3.961865, 4.186185], [7.14471, 6.477676, 12.999108], [5.3557, 8.065647, 12.468196], [5.356905, 5.629709, 11.571535], [7.14641, 7.268927, 10.727348], [3.569952, 4.849935, 9.980081], [5.359169, 6.451672, 9.161279], [7.148386, 8.053408, 8.342476], [3.571928, 5.634416, 7.595209], [5.361433, 7.273634, 6.751022], [5.362639, 4.837696, 5.854361], [3.573628, 6.425667, 5.32345], [7.139739, 0.94351, 14.136372], [1.769096, 2.512504, 15.267033], [7.135047, 4.099284, 15.811182], [7.133875, 1.659672, 16.693875], [1.767871, 3.305756, 17.542357], [3.585673, 0.019972, 0.011272], [5.373667, 1.599619, 0.7802], [7.161263, 3.245703, 1.628682], [7.160091, 0.806091, 2.511375], [5.372442, 2.392871, 3.055524], [5.366999, 7.960849, 4.186185], [1.77951, 2.478692, 12.999108], [7.1441, 4.066663, 12.468196], [7.145305, 1.630725, 11.571535], [1.78121, 3.269943, 10.727348], [5.358352, 0.850951, 9.980081], [7.147569, 2.452687, 9.161279], [1.783186, 4.054424, 8.342476], [5.360328, 1.635432, 7.595209], [7.149833, 3.27465, 6.751022], [7.151039, 0.838712, 5.854361], [5.362028, 2.426683, 5.32345], [1.774539, 4.942494, 14.136372], [3.557496, 6.511488, 15.267033], [1.769847, 8.098268, 15.811182], [1.768675, 5.658656, 16.693875], [3.556271, 7.30474, 17.542357], [5.374073, 4.018956, 0.011272], [7.162067, 5.598603, 0.7802], [1.796063, 7.244687, 1.628682], [1.794891, 4.805075, 2.511375], [7.160842, 6.391855, 3.055524], [7.155399, 3.961865, 4.186185], [3.56791, 6.477676, 12.999108], [1.7789, 8.065647, 12.468196], [1.780105, 5.629709, 11.571535], [3.56961, 7.268927, 10.727348], [7.146752, 4.849935, 9.980081], [1.782369, 6.451672, 9.161279], [3.571586, 8.053408, 8.342476], [7.148728, 5.634416, 7.595209], [1.784633, 7.273634, 6.751022], [1.785839, 4.837696, 5.854361], [7.150428, 6.425667, 5.32345]]}}, {"cell": "Σ5(210) tilt boundary with one Zr", "site": "in place of one Cu, 0.5 Å from site 2, 15 neighbours at 2.59–3.05 Å and the next at 3.58", "energy_from_the_grain_eV": -1.217, "k_mesh": [5, 4, 2], "energy_eV": -581105.7921789233, "stress_GPa": [[0.2885, -0.002, -0.0984], [-0.002, 0.2865, -0.6466], [-0.0984, -0.6466, -0.3865]], "total_site_moment_bohr_magnetons": 0.0, "start_made_by": "relaxation in the learned potential PET-OMat", "start_angstrom": {"symbols": ["Cu", "Cu", "Cu", "Cu", "Cu", "Cu", "Cu", "Cu", "Cu", "Cu", "Cu", "Cu", "Cu", "Cu", "Cu", "Cu", "Cu", "Cu", "Cu", "Cu", "Cu", "Cu", "Cu", "Cu", "Cu", "Cu", "Cu", "Cu", "Cu", "Cu", "Cu", "Cu", "Cu", "Cu", "Cu", "Cu", "Cu", "Cu", "Cu", "Cu", "Cu", "Cu", "Cu", "Cu", "Cu", "Cu", "Cu", "Cu", "Cu", "Cu", "Cu", "Cu", "Cu", "Cu", "Cu", "Cu", "Cu", "Cu", "Cu", "Cu", "Cu", "Cu", "Cu", "Cu", "Cu", "Cu", "Cu", "Cu", "Cu", "Cu", "Cu", "Cu", "Cu", "Cu", "Cu", "Cu", "Cu", "Cu", "Cu", "Cu", "Cu", "Cu", "Cu", "Cu", "Cu", "Cu", "Zr", "Cu"], "cell": [[7.1536, 0.0, 0.0], [0.0, 7.997968, 0.0], [1.758593, 0.866447, 18.300013]], "positions": [[3.565934, 0.94578, 14.137046], [5.347607, 2.35027, 15.270948], [3.558123, 3.935654, 15.771115], [3.55682, 1.482344, 16.690759], [5.341321, 3.119646, 17.52579], [7.165097, -0.179123, 0.010712], [1.795297, 1.388343, 0.774271], [3.575784, 3.026696, 1.576755], [3.561753, 0.582852, 2.475021], [1.793501, 2.175121, 3.056355], [1.789407, 7.857858, 4.212638], [5.356814, 2.613896, 13.01612], [3.565093, 4.20063, 12.460321], [3.570323, 1.779005, 11.592356], [5.358345, 3.432803, 10.738153], [1.782083, 1.025863, 10.02053], [3.569845, 2.647824, 9.18477], [5.360686, 4.254466, 8.334643], [1.783743, 1.857531, 7.648238], [3.585592, 3.458867, 6.731867], [3.587573, 1.055446, 5.958548], [1.786081, 2.481745, 5.326115], [5.352148, 4.944186, 14.146366], [7.133562, 6.354442, 15.305054], [5.344686, 7.935931, 15.785373], [5.344643, 5.493451, 16.715844], [7.132131, 7.129671, 17.57504], [1.796055, 3.830753, -0.009557], [3.581589, 5.417196, 0.823991], [5.371029, 7.036495, 1.680401], [5.370382, 4.60471, 2.446898], [3.57388, 6.134077, 3.186031], [3.646965, 3.686053, 4.056965], [7.147803, 6.601194, 13.047162], [5.355403, 8.193412, 12.471526], [5.357171, 5.767399, 11.612421], [7.157905, 7.416826, 10.77869], [3.566914, 5.019413, 9.986143], [5.359453, 6.614805, 9.244351], [7.176499, 8.241068, 8.421368], [3.58132, 5.820479, 7.58686], [5.363257, 7.513558, 6.950655], [5.360175, 4.951798, 5.679637], [3.77347, 6.783724, 5.386976], [7.136204, 0.945625, 14.136908], [1.768631, 2.348287, 15.272043], [7.13569, 3.937308, 15.777485], [7.133646, 1.476596, 16.687911], [1.76954, 3.120224, 17.526008], [3.581013, -0.178757, 0.01189], [5.372549, 1.38369, 0.753492], [7.16684, 3.026411, 1.577085], [7.178325, 0.582964, 2.474305], [5.370295, 2.191795, 2.998749], [5.36834, 8.065106, 4.131438], [1.779916, 2.61295, 13.01791], [7.146675, 4.200112, 12.45852], [7.144371, 1.779127, 11.591927], [1.78149, 3.434629, 10.739274], [5.358925, 1.013552, 10.015635], [7.149657, 2.648011, 9.184238], [1.784691, 4.262454, 8.3041], [5.361616, 1.848472, 7.662632], [7.139459, 3.460135, 6.730541], [7.137955, 1.053428, 5.958046], [5.364168, 2.494952, 5.314657], [1.773048, 4.945984, 14.143261], [3.558539, 6.351772, 15.303359], [1.771605, 7.934914, 15.781594], [1.7684, 5.493961, 16.714666], [3.555122, 7.128543, 17.573455], [5.373083, 3.830382, -0.009163], [7.162773, 5.417037, 0.823791], [1.794411, 7.01877, 1.679363], [1.793593, 4.576443, 2.493807], [7.1671, 6.134113, 3.185124], [7.087297, 3.686611, 4.057843], [3.564887, 6.601379, 13.045892], [1.77878, 8.199407, 12.481711], [1.780113, 5.773109, 11.595467], [3.55828, 7.417037, 10.777969], [7.150733, 5.019332, 9.98584], [1.78301, 6.616244, 9.183572], [3.545113, 8.241353, 8.420308], [7.140783, 5.820107, 7.587191], [1.78556, 7.492571, 6.782553], [1.791123, 5.124897, 5.391033], [6.955599, 6.778476, 5.386999]]}, "relaxed_by_dft_angstrom": {"symbols": ["Cu", "Cu", "Cu", "Cu", "Cu", "Cu", "Cu", "Cu", "Cu", "Cu", "Cu", "Cu", "Cu", "Cu", "Cu", "Cu", "Cu", "Cu", "Cu", "Cu", "Cu", "Cu", "Cu", "Cu", "Cu", "Cu", "Cu", "Cu", "Cu", "Cu", "Cu", "Cu", "Cu", "Cu", "Cu", "Cu", "Cu", "Cu", "Cu", "Cu", "Cu", "Cu", "Cu", "Cu", "Cu", "Cu", "Cu", "Cu", "Cu", "Cu", "Cu", "Cu", "Cu", "Cu", "Cu", "Cu", "Cu", "Cu", "Cu", "Cu", "Cu", "Cu", "Cu", "Cu", "Cu", "Cu", "Cu", "Cu", "Cu", "Cu", "Cu", "Cu", "Cu", "Cu", "Cu", "Cu", "Cu", "Cu", "Cu", "Cu", "Cu", "Cu", "Cu", "Cu", "Cu", "Cu", "Zr", "Cu"], "cell": [[7.1536, 0.0, 0.0], [0.0, 7.997968, 0.0], [1.758593, 0.866447, 18.300013]], "positions": [[3.567178, 0.937186, 14.135713], [5.34951, 2.34948, 15.265954], [3.557407, 3.934347, 15.7782], [3.557162, 1.485332, 16.685457], [5.341736, 3.119814, 17.523308], [7.167406, -0.176909, 0.007723], [1.795024, 1.396112, 0.770133], [3.57762, 3.030342, 1.575889], [3.559088, 0.589758, 2.454191], [1.792812, 2.186969, 3.053294], [1.789289, 7.87077, 4.206167], [5.356329, 2.610352, 13.014963], [3.565059, 4.194794, 12.449015], [3.571007, 1.777336, 11.593061], [5.357697, 3.428314, 10.734091], [1.781651, 1.029841, 10.027562], [3.569166, 2.648167, 9.183323], [5.360921, 4.255733, 8.331602], [1.783273, 1.860554, 7.651788], [3.583567, 3.45053, 6.741821], [3.596341, 1.05607, 5.97514], [1.784862, 2.459399, 5.323098], [5.353231, 4.938998, 14.141436], [7.134102, 6.355199, 15.304752], [5.344762, 7.933981, 15.797671], [5.343932, 5.493119, 16.710903], [7.13313, 7.128269, 17.576223], [1.796786, 3.83365, -0.015313], [3.580374, 5.419657, 0.822296], [5.370969, 7.038693, 1.672967], [5.370142, 4.609875, 2.437233], [3.573156, 6.144444, 3.184577], [3.655805, 3.684088, 4.049046], [7.146616, 6.594515, 13.050778], [5.355614, 8.189145, 12.463016], [5.359421, 5.762666, 11.61588], [7.158709, 7.414074, 10.782708], [3.56843, 5.018764, 9.990967], [5.360182, 6.615108, 9.250741], [7.178598, 8.239422, 8.427453], [3.580586, 5.825341, 7.595203], [5.363074, 7.507305, 6.958271], [5.35339, 4.951727, 5.723406], [3.77948, 6.792277, 5.387999], [7.134682, 0.940382, 14.132838], [1.766598, 2.347117, 15.268813], [7.135603, 3.937254, 15.791365], [7.133514, 1.475875, 16.6852], [1.769676, 3.120508, 17.524068], [3.578563, -0.17696, 0.005343], [5.37245, 1.387247, 0.75087], [7.16489, 3.031207, 1.575468], [7.18149, 0.589818, 2.456383], [5.370696, 2.191423, 2.997882], [5.367083, 8.054464, 4.112142], [1.781725, 2.605986, 13.018739], [7.147784, 4.194038, 12.45035], [7.144429, 1.778518, 11.593045], [1.782488, 3.433307, 10.743301], [5.359976, 1.0131, 10.016677], [7.150417, 2.649683, 9.183021], [1.784615, 4.266728, 8.318273], [5.361876, 1.84212, 7.666781], [7.140246, 3.453955, 6.739103], [7.12849, 1.051034, 5.973326], [5.364365, 2.495491, 5.314823], [1.772512, 4.941982, 14.140235], [3.55826, 6.353469, 15.297705], [1.771269, 7.933874, 15.798364], [1.769585, 5.491969, 16.711015], [3.554682, 7.127624, 17.570148], [5.372386, 3.833391, -0.011134], [7.163709, 5.419302, 0.821568], [1.794922, 7.022467, 1.675245], [1.793293, 4.584108, 2.477958], [7.169246, 6.145409, 3.18182], [7.076878, 3.689, 4.051145], [3.568057, 6.592269, 13.043487], [1.779403, 8.193136, 12.478134], [1.778981, 5.775109, 11.598729], [3.558747, 7.414885, 10.778999], [7.150233, 5.018088, 9.990198], [1.783421, 6.618904, 9.187866], [3.542748, 8.240189, 8.424774], [7.142419, 5.824877, 7.595023], [1.784644, 7.50401, 6.782058], [1.794422, 5.121234, 5.393737], [6.946147, 6.781475, 5.387095]]}}, {"cell": "Σ5(210) tilt boundary with one Zr", "site": "in place of one Cu, 0.0 Å from site 3, 12 neighbours at 2.70–2.78 Å and the next at 3.44", "energy_from_the_grain_eV": -1.133, "k_mesh": [5, 4, 2], "energy_eV": -581105.6421034972, "stress_GPa": [[0.3601, 0.0025, -0.0804], [0.0025, 1.0717, 0.0581], [-0.0804, 0.0581, -1.6776]], "total_site_moment_bohr_magnetons": 0.0, "start_made_by": "relaxation in the learned potential PET-OMat", "start_angstrom": {"symbols": ["Cu", "Cu", "Cu", "Cu", "Cu", "Cu", "Cu", "Cu", "Cu", "Cu", "Cu", "Cu", "Cu", "Cu", "Cu", "Cu", "Cu", "Cu", "Cu", "Cu", "Cu", "Cu", "Cu", "Cu", "Cu", "Cu", "Cu", "Cu", "Cu", "Cu", "Cu", "Cu", "Cu", "Cu", "Cu", "Cu", "Cu", "Cu", "Cu", "Cu", "Cu", "Cu", "Cu", "Cu", "Cu", "Cu", "Cu", "Cu", "Cu", "Cu", "Cu", "Cu", "Cu", "Cu", "Cu", "Cu", "Cu", "Cu", "Cu", "Cu", "Cu", "Cu", "Cu", "Cu", "Cu", "Cu", "Cu", "Cu", "Cu", "Cu", "Cu", "Cu", "Cu", "Cu", "Cu", "Cu", "Zr", "Cu", "Cu", "Cu", "Cu", "Cu", "Cu", "Cu", "Cu", "Cu", "Cu", "Cu"], "cell": [[7.1536, 0.0, 0.0], [0.0, 7.997968, 0.0], [1.758593, 0.866447, 18.300013]], "positions": [[3.565753, 0.937784, 14.140412], [5.346612, 2.494744, 15.262391], [3.557182, 4.087694, 15.766428], [3.550595, 1.658208, 16.679962], [5.344313, 3.302457, 17.505722], [7.162402, 0.034376, 0.015989], [1.794242, 1.60656, 0.758434], [3.583581, 3.254193, 1.540201], [3.581977, 0.763131, 2.437367], [1.892264, 2.392601, 3.039491], [1.817333, 7.9872, 4.189843], [5.355243, 2.470069, 13.009468], [3.567875, 4.059516, 12.492918], [3.569854, 1.618832, 11.597159], [5.358158, 3.267106, 10.763289], [1.778558, 0.848647, 10.014385], [3.571351, 2.44565, 9.214464], [5.361688, 4.053521, 8.413568], [1.781517, 1.636222, 7.635288], [3.573742, 3.27475, 6.85375], [3.575194, 0.784101, 5.939683], [1.8866, 2.41212, 5.35794], [5.352141, 4.944691, 14.131068], [7.134285, 6.509674, 15.262915], [5.345626, 8.090306, 15.807057], [5.345184, 5.654673, 16.664314], [7.148686, 7.316583, 17.524957], [1.796184, 4.018217, -0.05793], [3.584352, 5.633301, 0.716135], [5.380318, 7.261991, 1.610546], [5.331006, 4.8251, 2.375056], [3.583962, 6.392862, 3.046811], [3.579613, 4.024712, 4.190447], [7.144918, 6.469257, 13.00349], [5.354707, 8.055346, 12.493621], [5.357705, 5.627422, 11.586732], [7.146657, 7.271045, 10.747788], [3.570405, 4.851796, 10.017898], [5.370437, 6.46161, 9.189437], [7.149076, 8.061856, 8.355065], [3.57238, 5.667658, 7.664015], [5.371295, 7.284413, 6.776478], [5.318761, 4.851727, 5.997257], [3.573796, 6.417977, 5.334554], [7.137335, 0.935388, 14.144279], [1.768422, 2.494379, 15.250146], [7.136074, 4.088437, 15.766313], [7.139916, 1.658127, 16.681067], [1.767533, 3.300105, 17.493785], [3.585065, 0.030837, -0.019858], [5.374962, 1.606031, 0.758509], [7.160551, 3.228794, 1.555428], [7.159921, 0.884612, 2.555954], [5.272677, 2.390318, 3.038471], [5.339822, 7.988338, 4.189792], [1.780674, 2.469439, 13.001077], [7.143683, 4.058434, 12.488765], [7.144055, 1.616355, 11.606928], [1.780899, 3.267974, 10.760071], [5.361923, 0.848113, 10.014082], [7.14715, 2.441116, 9.225289], [1.781952, 4.054008, 8.412605], [5.362732, 1.635393, 7.634656], [7.150141, 3.250742, 6.837345], [7.151501, 0.90761, 5.824491], [5.263356, 2.412827, 5.357464], [1.774452, 4.944106, 14.131526], [3.55691, 6.508844, 15.263038], [1.77023, 8.092693, 15.796227], [1.768252, 5.656685, 16.6708], [3.539859, 7.316647, 17.525114], [5.374128, 4.018164, -0.058479], [7.161577, 5.600654, 0.763748], [1.787416, 7.261923, 1.610789], [1.834666, 4.82533, 2.377786], [7.160323, 6.446816, 3.038044], [7.154041, 3.934297, 4.19516], [3.567622, 6.469776, 13.0034], [1.779917, 8.055501, 12.4929], [1.779572, 5.626507, 11.587167], [3.56967, 7.26787, 10.746031], [7.1468, 4.852147, 10.009909], [1.771662, 6.46141, 9.189565], [3.571764, 8.063499, 8.383], [7.14926, 5.636716, 7.618434], [1.775533, 7.285531, 6.7762], [1.82954, 4.85152, 5.996605], [7.151147, 6.467958, 5.342232]]}, "relaxed_by_dft_angstrom": {"symbols": ["Cu", "Cu", "Cu", "Cu", "Cu", "Cu", "Cu", "Cu", "Cu", "Cu", "Cu", "Cu", "Cu", "Cu", "Cu", "Cu", "Cu", "Cu", "Cu", "Cu", "Cu", "Cu", "Cu", "Cu", "Cu", "Cu", "Cu", "Cu", "Cu", "Cu", "Cu", "Cu", "Cu", "Cu", "Cu", "Cu", "Cu", "Cu", "Cu", "Cu", "Cu", "Cu", "Cu", "Cu", "Cu", "Cu", "Cu", "Cu", "Cu", "Cu", "Cu", "Cu", "Cu", "Cu", "Cu", "Cu", "Cu", "Cu", "Cu", "Cu", "Cu", "Cu", "Cu", "Cu", "Cu", "Cu", "Cu", "Cu", "Cu", "Cu", "Cu", "Cu", "Cu", "Cu", "Cu", "Cu", "Zr", "Cu", "Cu", "Cu", "Cu", "Cu", "Cu", "Cu", "Cu", "Cu", "Cu", "Cu"], "cell": [[7.1536, 0.0, 0.0], [0.0, 7.997968, 0.0], [1.758593, 0.866447, 18.300013]], "positions": [[3.564413, 0.930462, 14.1392], [5.344417, 2.492754, 15.259886], [3.556349, 4.084597, 15.784798], [3.549714, 1.656826, 16.679262], [5.344506, 3.300175, 17.505731], [7.161228, 0.037331, 0.016138], [1.79675, 1.609389, 0.759971], [3.582874, 3.258654, 1.535689], [3.581455, 0.7586, 2.426095], [1.9017, 2.390089, 3.0393], [1.816163, 7.991289, 4.19053], [5.355544, 2.464743, 13.010694], [3.568453, 4.054127, 12.476742], [3.57095, 1.61791, 11.600223], [5.361493, 3.264121, 10.763846], [1.77845, 0.848702, 10.016122], [3.571577, 2.446806, 9.214988], [5.362733, 4.055268, 8.41783], [1.786402, 1.639129, 7.635574], [3.573637, 3.282192, 6.858227], [3.574369, 0.78014, 5.948074], [1.895016, 2.410276, 5.362937], [5.349127, 4.932257, 14.13154], [7.133748, 6.506665, 15.257178], [5.346037, 8.088569, 15.814477], [5.346343, 5.653065, 16.660832], [7.149088, 7.316778, 17.519761], [1.795134, 4.019091, -0.062601], [3.58417, 5.636577, 0.709108], [5.378437, 7.260377, 1.607194], [5.327846, 4.826506, 2.351616], [3.584303, 6.392404, 3.047886], [3.578621, 4.031864, 4.191301], [7.147728, 6.461937, 13.00256], [5.356098, 8.049934, 12.489576], [5.357966, 5.627402, 11.591602], [7.146471, 7.271655, 10.747946], [3.572585, 4.851972, 10.018502], [5.371307, 6.465014, 9.192177], [7.149003, 8.066886, 8.351809], [3.573002, 5.673115, 7.670331], [5.370093, 7.284101, 6.777558], [5.317364, 4.854427, 6.015989], [3.573213, 6.415691, 5.333798], [7.138185, 0.933113, 14.143748], [1.770686, 2.491928, 15.245148], [7.137026, 4.084358, 15.773443], [7.140778, 1.659228, 16.678532], [1.767266, 3.296661, 17.490648], [3.58486, 0.03262, -0.020663], [5.371558, 1.609606, 0.76038], [7.159655, 3.232853, 1.546553], [7.158686, 0.892745, 2.53529], [5.260987, 2.389788, 3.039175], [5.339706, 7.991975, 4.1906], [1.781729, 2.463714, 12.999741], [7.14408, 4.052591, 12.480734], [7.143886, 1.613613, 11.611959], [1.77916, 3.264785, 10.759533], [5.362923, 0.847812, 10.017152], [7.148222, 2.440055, 9.228606], [1.781396, 4.056607, 8.419089], [5.358934, 1.639169, 7.636492], [7.151142, 3.253241, 6.848717], [7.151997, 0.9143, 5.842067], [5.254821, 2.410449, 5.362999], [1.777051, 4.933315, 14.130456], [3.558146, 6.503541, 15.258474], [1.770597, 8.091133, 15.806497], [1.767724, 5.658963, 16.66654], [3.540066, 7.316202, 17.52073], [5.374877, 4.017579, -0.066788], [7.160722, 5.60448, 0.762097], [1.788138, 7.259164, 1.607644], [1.83709, 4.827035, 2.358687], [7.158271, 6.460362, 3.036203], [7.15433, 3.941524, 4.198147], [3.56567, 6.465177, 13.002446], [1.77922, 8.050443, 12.482855], [1.779839, 5.622925, 11.586855], [3.57022, 7.267172, 10.746736], [7.145084, 4.85541, 10.013915], [1.770989, 6.464109, 9.192884], [3.572061, 8.066401, 8.381961], [7.149403, 5.640651, 7.621599], [1.776683, 7.283703, 6.77851], [1.831471, 4.854209, 6.01797], [7.151, 6.479097, 5.345359]]}}, {"cell": "clean Σ9(221) tilt boundary", "dft_version": "0.2.0", "k_mesh": [4, 4, 2], "energy_eV": -636592.3994712739, "stress_GPa": [[0.9708, -0.0, -0.0], [-0.0, -0.3315, -0.0619], [-0.0, -0.0619, -0.0917]], "total_site_moment_bohr_magnetons": 0.0, "start_made_by": "relaxation in the learned potential PET-OMat", "start_angstrom": {"symbols": ["Cu", "Cu", "Cu", "Cu", "Cu", "Cu", "Cu", "Cu", "Cu", "Cu", "Cu", "Cu", "Cu", "Cu", "Cu", "Cu", "Cu", "Cu", "Cu", "Cu", "Cu", "Cu", "Cu", "Cu", "Cu", "Cu", "Cu", "Cu", "Cu", "Cu", "Cu", "Cu", "Cu", "Cu", "Cu", "Cu", "Cu", "Cu", "Cu", "Cu", "Cu", "Cu", "Cu", "Cu", "Cu", "Cu", "Cu", "Cu", "Cu", "Cu", "Cu", "Cu", "Cu", "Cu", "Cu", "Cu", "Cu", "Cu", "Cu", "Cu", "Cu", "Cu", "Cu", "Cu", "Cu", "Cu", "Cu", "Cu", "Cu", "Cu", "Cu", "Cu", "Cu", "Cu", "Cu", "Cu", "Cu", "Cu", "Cu", "Cu", "Cu", "Cu", "Cu", "Cu", "Cu", "Cu", "Cu", "Cu", "Cu", "Cu", "Cu", "Cu", "Cu", "Cu", "Cu", "Cu"], "cell": [[7.587539, -0.0, -0.0], [-0.0, 7.587539, -0.0], [-0.0, 2.402721, 19.598203]], "positions": [[5.68812, 9.375625, 15.15162], [6.95271, 3.921961, 15.783178], [5.68812, 6.052104, 16.300645], [6.95271, 8.132839, 16.919518], [5.68812, 2.650113, 17.546011], [6.95271, 4.77967, 18.116128], [5.68812, 6.873918, 18.711357], [6.95271, 8.972831, 19.317715], [0.629761, 1.107482, 0.306869], [1.894351, 3.206395, 0.913228], [0.629761, 5.300643, 1.508456], [1.894351, 7.430201, 2.078573], [0.629761, 1.947474, 2.705067], [1.894351, 4.02821, 3.323939], [0.629761, 6.158352, 3.841406], [1.894351, 0.704688, 4.472964], [6.95271, 7.332763, 14.467547], [6.95271, 3.095107, 13.490438], [5.68812, 5.159107, 13.942937], [0.629761, 6.926762, 12.363475], [6.95271, 8.973816, 11.868933], [0.629761, 3.618457, 11.425226], [6.95271, 5.651525, 10.679329], [0.629761, 7.741264, 10.023437], [6.95271, 2.33905, 9.601147], [0.629761, 4.428788, 8.945255], [6.95271, 6.461857, 8.199358], [0.629761, 1.106497, 7.755652], [6.95271, 3.153552, 7.26111], [1.894351, 4.921206, 5.681647], [0.629761, 6.985206, 6.134146], [0.629761, 2.74755, 5.157038], [0.629761, 9.375625, 15.15162], [1.894351, 3.921961, 15.783178], [0.629761, 6.052104, 16.300645], [1.894351, 8.132839, 16.919518], [0.629761, 2.650113, 17.546011], [1.894351, 4.77967, 18.116128], [0.629761, 6.873918, 18.711357], [1.894351, 8.972831, 19.317715], [3.15894, 1.107482, 0.306869], [4.42353, 3.206395, 0.913228], [3.15894, 5.300643, 1.508456], [4.42353, 7.430201, 2.078573], [3.15894, 1.947474, 2.705067], [4.42353, 4.02821, 3.323939], [3.15894, 6.158352, 3.841406], [4.42353, 0.704688, 4.472964], [1.894351, 7.332763, 14.467547], [1.894351, 3.095107, 13.490438], [0.629761, 5.159107, 13.942937], [3.15894, 6.926762, 12.363475], [1.894351, 8.973816, 11.868933], [3.15894, 3.618457, 11.425226], [1.894351, 5.651525, 10.679329], [3.15894, 7.741264, 10.023437], [1.894351, 2.33905, 9.601147], [3.15894, 4.428788, 8.945255], [1.894351, 6.461857, 8.199358], [3.15894, 1.106497, 7.755652], [1.894351, 3.153552, 7.26111], [4.42353, 4.921206, 5.681647], [3.15894, 6.985206, 6.134146], [3.15894, 2.74755, 5.157038], [3.15894, 9.375625, 15.15162], [4.42353, 3.921961, 15.783178], [3.15894, 6.052104, 16.300645], [4.42353, 8.132839, 16.919518], [3.15894, 2.650113, 17.546011], [4.42353, 4.77967, 18.116128], [3.15894, 6.873918, 18.711357], [4.42353, 8.972831, 19.317715], [5.68812, 1.107482, 0.306869], [6.95271, 3.206395, 0.913228], [5.68812, 5.300643, 1.508456], [6.95271, 7.430201, 2.078573], [5.68812, 1.947474, 2.705067], [6.95271, 4.02821, 3.323939], [5.68812, 6.158352, 3.841406], [6.95271, 0.704688, 4.472964], [4.42353, 7.332763, 14.467547], [4.42353, 3.095107, 13.490438], [3.15894, 5.159107, 13.942937], [5.68812, 6.926762, 12.363475], [4.42353, 8.973816, 11.868933], [5.68812, 3.618457, 11.425226], [4.42353, 5.651525, 10.679329], [5.68812, 7.741264, 10.023437], [4.42353, 2.33905, 9.601147], [5.68812, 4.428788, 8.945255], [4.42353, 6.461857, 8.199358], [5.68812, 1.106497, 7.755652], [4.42353, 3.153552, 7.26111], [6.95271, 4.921206, 5.681647], [5.68812, 6.985206, 6.134146], [5.68812, 2.74755, 5.157038]]}, "relaxed_by_dft_angstrom": {"symbols": ["Cu", "Cu", "Cu", "Cu", "Cu", "Cu", "Cu", "Cu", "Cu", "Cu", "Cu", "Cu", "Cu", "Cu", "Cu", "Cu", "Cu", "Cu", "Cu", "Cu", "Cu", "Cu", "Cu", "Cu", "Cu", "Cu", "Cu", "Cu", "Cu", "Cu", "Cu", "Cu", "Cu", "Cu", "Cu", "Cu", "Cu", "Cu", "Cu", "Cu", "Cu", "Cu", "Cu", "Cu", "Cu", "Cu", "Cu", "Cu", "Cu", "Cu", "Cu", "Cu", "Cu", "Cu", "Cu", "Cu", "Cu", "Cu", "Cu", "Cu", "Cu", "Cu", "Cu", "Cu", "Cu", "Cu", "Cu", "Cu", "Cu", "Cu", "Cu", "Cu", "Cu", "Cu", "Cu", "Cu", "Cu", "Cu", "Cu", "Cu", "Cu", "Cu", "Cu", "Cu", "Cu", "Cu", "Cu", "Cu", "Cu", "Cu", "Cu", "Cu", "Cu", "Cu", "Cu", "Cu"], "cell": [[7.587539, 0.0, 0.0], [0.0, 7.587539, 0.0], [0.0, 2.402721, 19.598203]], "positions": [[5.68812, 9.375625, 15.15162], [6.95271, 3.921961, 15.783178], [5.68812, 6.052104, 16.300645], [6.95271, 8.132839, 16.919518], [5.68812, 2.650113, 17.546011], [6.95271, 4.77967, 18.116128], [5.68812, 6.873918, 18.711357], [6.95271, 8.972831, 19.317715], [0.629761, 1.107482, 0.306869], [1.894351, 3.206395, 0.913228], [0.629761, 5.300643, 1.508456], [1.894351, 7.430201, 2.078573], [0.629761, 1.947474, 2.705067], [1.894351, 4.02821, 3.323939], [0.629761, 6.158352, 3.841406], [1.894351, 0.704688, 4.472964], [6.95271, 7.332763, 14.467547], [6.95271, 3.095107, 13.490438], [5.68812, 5.159107, 13.942937], [0.629761, 6.926762, 12.363475], [6.95271, 8.973816, 11.868933], [0.629761, 3.618457, 11.425226], [6.95271, 5.651525, 10.679329], [0.629761, 7.741264, 10.023437], [6.95271, 2.33905, 9.601147], [0.629761, 4.428788, 8.945255], [6.95271, 6.461857, 8.199358], [0.629761, 1.106497, 7.755652], [6.95271, 3.153552, 7.26111], [1.894351, 4.921206, 5.681647], [0.629761, 6.985206, 6.134146], [0.629761, 2.74755, 5.157038], [0.629761, 9.375625, 15.15162], [1.894351, 3.921961, 15.783178], [0.629761, 6.052104, 16.300645], [1.894351, 8.132839, 16.919518], [0.629761, 2.650113, 17.546011], [1.894351, 4.77967, 18.116128], [0.629761, 6.873918, 18.711357], [1.894351, 8.972831, 19.317715], [3.15894, 1.107482, 0.306869], [4.42353, 3.206395, 0.913228], [3.15894, 5.300643, 1.508456], [4.42353, 7.430201, 2.078573], [3.15894, 1.947474, 2.705067], [4.42353, 4.02821, 3.323939], [3.15894, 6.158352, 3.841406], [4.42353, 0.704688, 4.472964], [1.894351, 7.332763, 14.467547], [1.894351, 3.095107, 13.490438], [0.629761, 5.159107, 13.942937], [3.15894, 6.926762, 12.363475], [1.894351, 8.973816, 11.868933], [3.15894, 3.618457, 11.425226], [1.894351, 5.651525, 10.679329], [3.15894, 7.741264, 10.023437], [1.894351, 2.33905, 9.601147], [3.15894, 4.428788, 8.945255], [1.894351, 6.461857, 8.199358], [3.15894, 1.106497, 7.755652], [1.894351, 3.153552, 7.26111], [4.42353, 4.921206, 5.681647], [3.15894, 6.985206, 6.134146], [3.15894, 2.74755, 5.157038], [3.15894, 9.375625, 15.15162], [4.42353, 3.921961, 15.783178], [3.15894, 6.052104, 16.300645], [4.42353, 8.132839, 16.919518], [3.15894, 2.650113, 17.546011], [4.42353, 4.77967, 18.116128], [3.15894, 6.873918, 18.711357], [4.42353, 8.972831, 19.317715], [5.68812, 1.107482, 0.306869], [6.95271, 3.206395, 0.913228], [5.68812, 5.300643, 1.508456], [6.95271, 7.430201, 2.078573], [5.68812, 1.947474, 2.705067], [6.95271, 4.02821, 3.323939], [5.68812, 6.158352, 3.841406], [6.95271, 0.704688, 4.472964], [4.42353, 7.332763, 14.467547], [4.42353, 3.095107, 13.490438], [3.15894, 5.159107, 13.942937], [5.68812, 6.926762, 12.363475], [4.42353, 8.973816, 11.868933], [5.68812, 3.618457, 11.425226], [4.42353, 5.651525, 10.679329], [5.68812, 7.741264, 10.023437], [4.42353, 2.33905, 9.601147], [5.68812, 4.428788, 8.945255], [4.42353, 6.461857, 8.199358], [5.68812, 1.106497, 7.755652], [4.42353, 3.153552, 7.26111], [6.95271, 4.921206, 5.681647], [5.68812, 6.985206, 6.134146], [5.68812, 2.74755, 5.157038]]}}, {"cell": "Σ9(221) tilt boundary with one Zr", "site": "in place of one Cu, 0.5 Å from site 3, with like sites only 2.53 Å apart, 15 neighbours at 2.49–3.26 Å and the next at 3.51", "energy_from_the_grain_eV": -0.759, "k_mesh": [4, 4, 2], "energy_eV": -634156.4786228196, "stress_GPa": [[-0.1299, -0.0, -0.0], [-0.0, -1.5992, -0.2673], [-0.0, -0.2673, -1.6149]], "total_site_moment_bohr_magnetons": 0.0, "start_made_by": "relaxation in the learned potential PET-OMat", "start_angstrom": {"symbols": ["Cu", "Cu", "Cu", "Cu", "Cu", "Cu", "Cu", "Cu", "Cu", "Cu", "Cu", "Cu", "Cu", "Cu", "Cu", "Cu", "Cu", "Cu", "Cu", "Cu", "Cu", "Cu", "Cu", "Cu", "Cu", "Cu", "Cu", "Cu", "Cu", "Cu", "Cu", "Cu", "Cu", "Cu", "Cu", "Cu", "Cu", "Cu", "Cu", "Cu", "Cu", "Cu", "Cu", "Cu", "Cu", "Cu", "Cu", "Cu", "Cu", "Cu", "Cu", "Cu", "Cu", "Cu", "Cu", "Cu", "Cu", "Cu", "Cu", "Cu", "Cu", "Cu", "Cu", "Cu", "Cu", "Cu", "Cu", "Cu", "Cu", "Cu", "Cu", "Cu", "Cu", "Cu", "Cu", "Cu", "Cu", "Cu", "Cu", "Cu", "Cu", "Cu", "Cu", "Cu", "Zr", "Cu", "Cu", "Cu", "Cu", "Cu", "Cu", "Cu", "Cu", "Cu", "Cu", "Cu"], "cell": [[7.587539, 0.0, 0.0], [0.0, 7.587539, 0.0], [0.0, 2.402721, 19.598203]], "positions": [[5.646215, 9.440457, 15.105053], [6.967861, 3.924382, 15.832409], [5.70225, 6.112157, 16.422668], [6.951896, 8.197538, 16.887449], [5.691886, 2.684882, 17.578629], [6.965427, 4.814413, 18.145247], [5.691842, 6.936152, 18.743603], [6.955145, 9.009296, 19.329243], [0.630705, 1.135296, 0.326641], [1.892849, 3.250703, 0.913105], [0.630705, 5.338253, 1.503901], [1.895121, 7.457186, 2.0962], [0.630705, 1.983461, 2.692657], [1.894047, 4.074272, 3.315096], [0.630705, 6.174004, 3.850408], [1.894727, 0.738807, 4.466861], [6.956415, 7.458395, 14.356543], [6.914583, 3.126705, 13.455692], [5.786386, 5.258882, 14.191415], [0.630705, 6.751135, 12.275254], [7.009904, 8.877904, 11.907304], [0.630705, 3.599756, 11.408611], [6.973392, 5.569414, 10.507293], [0.630705, 7.687143, 9.998963], [6.95057, 2.290855, 9.625329], [0.630705, 4.324403, 8.811039], [6.954576, 6.400115, 8.140869], [0.630705, 1.043278, 7.793126], [6.94729, 3.018479, 7.191362], [1.89544, 4.927532, 5.736407], [0.630705, 7.008522, 6.105204], [0.630705, 2.793077, 5.095418], [0.630705, 9.446488, 15.135708], [1.881088, 3.924382, 15.832409], [0.630705, 6.122018, 16.265223], [1.897054, 8.197538, 16.887449], [0.630705, 2.673947, 17.571904], [1.883522, 4.814413, 18.145247], [0.630705, 6.923658, 18.688163], [1.893804, 9.009296, 19.329243], [3.156175, 1.142357, 0.336556], [4.424475, 3.255065, 0.936767], [3.159441, 5.344718, 1.524827], [4.424475, 7.461236, 2.102921], [3.158411, 1.985617, 2.700833], [4.424475, 4.077608, 3.328348], [3.159499, 6.17838, 3.865928], [4.424475, 0.740117, 4.469049], [1.892534, 7.458395, 14.356543], [1.934366, 3.126705, 13.455692], [0.630705, 5.154626, 13.992087], [3.116083, 6.615795, 12.318161], [1.839045, 8.877904, 11.907304], [3.149137, 3.611276, 11.377644], [1.875557, 5.569414, 10.507293], [3.16072, 7.689851, 10.085603], [1.898379, 2.290855, 9.625329], [3.165537, 4.334979, 8.81739], [1.894373, 6.400115, 8.140869], [3.158755, 1.03184, 7.838144], [1.90166, 3.018479, 7.191362], [4.424475, 4.930686, 5.751206], [3.161523, 7.021908, 6.121859], [3.159227, 2.795332, 5.094917], [3.202734, 9.440457, 15.105053], [4.424475, 3.982416, 15.886962], [3.146699, 6.112157, 16.422668], [4.424475, 8.200796, 16.934743], [3.157063, 2.684882, 17.578629], [4.424475, 4.820565, 18.190272], [3.157107, 6.936152, 18.743603], [4.424475, 9.02051, 19.343913], [5.692774, 1.142357, 0.336556], [6.9561, 3.250703, 0.913105], [5.689508, 5.344718, 1.524827], [6.953828, 7.457186, 2.0962], [5.690538, 1.985617, 2.700833], [6.954902, 4.074272, 3.315096], [5.68945, 6.17838, 3.865928], [6.954222, 0.738807, 4.466861], [4.424475, 7.287901, 14.533341], [4.424475, 3.49056, 13.520632], [3.062563, 5.258882, 14.191415], [5.732866, 6.615795, 12.318161], [4.424475, 8.891516, 12.333608], [5.699813, 3.611276, 11.377644], [4.424475, 5.570343, 10.535154], [5.68823, 7.689851, 10.085603], [4.424475, 2.274309, 9.649805], [5.683412, 4.334979, 8.81739], [4.424475, 6.415727, 8.166998], [5.690194, 1.03184, 7.838144], [4.424475, 3.009524, 7.191505], [6.953509, 4.927532, 5.736407], [5.687426, 7.021908, 6.121859], [5.689722, 2.795332, 5.094917]]}, "relaxed_by_dft_angstrom": {"symbols": ["Cu", "Cu", "Cu", "Cu", "Cu", "Cu", "Cu", "Cu", "Cu", "Cu", "Cu", "Cu", "Cu", "Cu", "Cu", "Cu", "Cu", "Cu", "Cu", "Cu", "Cu", "Cu", "Cu", "Cu", "Cu", "Cu", "Cu", "Cu", "Cu", "Cu", "Cu", "Cu", "Cu", "Cu", "Cu", "Cu", "Cu", "Cu", "Cu", "Cu", "Cu", "Cu", "Cu", "Cu", "Cu", "Cu", "Cu", "Cu", "Cu", "Cu", "Cu", "Cu", "Cu", "Cu", "Cu", "Cu", "Cu", "Cu", "Cu", "Cu", "Cu", "Cu", "Cu", "Cu", "Cu", "Cu", "Cu", "Cu", "Cu", "Cu", "Cu", "Cu", "Cu", "Cu", "Cu", "Cu", "Cu", "Cu", "Cu", "Cu", "Cu", "Cu", "Cu", "Cu", "Zr", "Cu", "Cu", "Cu", "Cu", "Cu", "Cu", "Cu", "Cu", "Cu", "Cu", "Cu"], "cell": [[7.587539, 0.0, 0.0], [0.0, 7.587539, 0.0], [0.0, 2.402721, 19.598203]], "positions": [[5.644708, 9.45313, 15.11861], [6.96752, 3.925513, 15.831279], [5.703893, 6.113042, 16.425251], [6.95266, 8.200509, 16.888092], [5.692642, 2.687637, 17.580037], [6.966426, 4.817447, 18.146065], [5.691954, 6.93867, 18.743188], [6.955404, 9.011313, 19.331189], [0.630705, 1.13432, 0.322631], [1.893691, 3.250394, 0.91375], [0.630705, 5.336152, 1.501698], [1.895552, 7.45675, 2.097539], [0.630705, 1.980766, 2.689518], [1.893222, 4.073392, 3.313464], [0.630705, 6.173241, 3.847645], [1.894298, 0.733356, 4.46407], [6.951529, 7.468515, 14.358529], [6.91202, 3.125162, 13.450932], [5.789471, 5.265857, 14.196465], [0.630705, 6.755211, 12.273877], [7.015924, 8.88523, 11.881145], [0.630705, 3.597085, 11.395781], [6.972928, 5.567374, 10.50925], [0.630705, 7.684027, 9.99311], [6.952868, 2.285147, 9.611203], [0.630705, 4.324612, 8.811782], [6.953697, 6.397365, 8.146511], [0.630705, 1.035741, 7.785089], [6.948738, 3.016648, 7.19094], [1.894894, 4.922231, 5.724844], [0.630705, 6.996908, 6.104872], [0.630705, 2.790857, 5.089419], [0.630705, 9.453705, 15.136741], [1.88143, 3.925513, 15.831279], [0.630705, 6.121741, 16.259477], [1.896289, 8.200509, 16.888092], [0.630705, 2.675975, 17.568809], [1.882524, 4.817447, 18.146065], [0.630705, 6.925297, 18.686978], [1.893545, 9.011313, 19.331189], [3.155251, 1.143421, 0.336756], [4.424475, 3.255143, 0.938072], [3.159588, 5.34485, 1.525757], [4.424475, 7.462082, 2.105217], [3.158495, 1.983938, 2.704566], [4.424475, 4.077878, 3.328057], [3.159989, 6.178228, 3.871387], [4.424475, 0.735907, 4.469561], [1.89742, 7.468515, 14.358529], [1.936929, 3.125162, 13.450932], [0.630705, 5.159732, 13.993566], [3.105977, 6.611258, 12.318337], [1.833026, 8.88523, 11.881145], [3.144555, 3.602575, 11.361871], [1.876021, 5.567374, 10.50925], [3.160221, 7.685544, 10.086835], [1.896081, 2.285147, 9.611203], [3.166724, 4.330988, 8.820388], [1.895252, 6.397365, 8.146511], [3.160997, 1.027551, 7.844589], [1.900211, 3.016648, 7.19094], [4.424475, 4.925697, 5.744525], [3.161665, 7.018085, 6.127723], [3.15953, 2.796518, 5.091816], [3.204241, 9.45313, 15.11861], [4.424475, 3.990843, 15.886178], [3.145056, 6.113042, 16.425251], [4.424475, 8.203633, 16.940541], [3.156307, 2.687637, 17.580037], [4.424475, 4.822122, 18.192715], [3.156995, 6.93867, 18.743188], [4.424475, 9.023253, 19.346753], [5.693698, 1.143421, 0.336756], [6.955259, 3.250394, 0.91375], [5.689361, 5.34485, 1.525757], [6.953397, 7.45675, 2.097539], [5.690454, 1.983938, 2.704566], [6.955727, 4.073392, 3.313464], [5.68896, 6.178228, 3.871387], [6.954651, 0.733356, 4.46407], [4.424475, 7.284576, 14.558477], [4.424475, 3.518054, 13.515473], [3.059478, 5.265857, 14.196465], [5.742972, 6.611258, 12.318337], [4.424475, 8.890151, 12.380061], [5.704394, 3.602575, 11.361871], [4.424475, 5.564044, 10.54197], [5.688728, 7.685544, 10.086835], [4.424475, 2.272175, 9.644571], [5.682225, 4.330988, 8.820388], [4.424475, 6.417322, 8.177805], [5.687953, 1.027551, 7.844589], [4.424475, 3.005577, 7.193088], [6.954056, 4.922231, 5.724844], [5.687285, 7.018085, 6.127723], [5.68942, 2.796518, 5.091816]]}}, {"cell": "Σ9(221) tilt boundary with one Zr", "site": "in place of one Cu, 0.5 Å from site 4, with like sites only 2.53 Å apart, 13 neighbours at 2.50–3.05 Å and the next at 3.27", "energy_from_the_grain_eV": -0.741, "k_mesh": [4, 4, 2], "energy_eV": -634156.4556896494, "stress_GPa": [[-0.1731, -0.0, -0.0], [-0.0, -1.4345, 0.2124], [-0.0, 0.2124, -1.6985]], "total_site_moment_bohr_magnetons": 0.0, "start_made_by": "relaxation in the learned potential PET-OMat", "start_angstrom": {"symbols": ["Cu", "Cu", "Cu", "Cu", "Cu", "Cu", "Cu", "Cu", "Cu", "Cu", "Cu", "Cu", "Cu", "Cu", "Cu", "Cu", "Cu", "Cu", "Cu", "Cu", "Cu", "Cu", "Cu", "Cu", "Cu", "Cu", "Cu", "Cu", "Cu", "Cu", "Cu", "Cu", "Cu", "Cu", "Cu", "Cu", "Cu", "Cu", "Cu", "Cu", "Cu", "Cu", "Cu", "Cu", "Cu", "Cu", "Cu", "Cu", "Cu", "Cu", "Cu", "Cu", "Cu", "Cu", "Cu", "Cu", "Cu", "Cu", "Cu", "Cu", "Cu", "Zr", "Cu", "Cu", "Cu", "Cu", "Cu", "Cu", "Cu", "Cu", "Cu", "Cu", "Cu", "Cu", "Cu", "Cu", "Cu", "Cu", "Cu", "Cu", "Cu", "Cu", "Cu", "Cu", "Cu", "Cu", "Cu", "Cu", "Cu", "Cu", "Cu", "Cu", "Cu", "Cu", "Cu", "Cu"], "cell": [[7.587539, 0.0, 0.0], [0.0, 7.587539, 0.0], [0.0, 2.402721, 19.598203]], "positions": [[5.688385, 9.380507, 15.148823], [6.95742, 3.924895, 15.801746], [5.68927, 6.078265, 16.305224], [6.953012, 8.149252, 16.906798], [5.689882, 2.662455, 17.548507], [6.952797, 4.807144, 18.105731], [5.68839, 6.904923, 18.702985], [6.953321, 8.991, 19.305636], [0.630705, 1.142431, 0.277107], [1.897864, 3.250126, 0.887156], [0.630705, 5.324517, 1.494088], [1.895322, 7.460111, 2.033934], [0.630705, 2.010991, 2.644321], [1.900929, 4.070376, 3.325459], [0.630705, 6.193186, 3.800121], [1.872945, 0.743289, 4.356569], [6.958523, 7.347924, 14.434196], [6.955569, 3.103126, 13.50821], [5.690709, 5.146429, 14.013717], [0.630705, 6.835807, 12.31254], [6.965218, 8.922495, 11.951751], [0.630705, 3.61601, 11.458], [6.94795, 5.585738, 10.59818], [0.630705, 7.697564, 10.00643], [6.966602, 2.34756, 9.674696], [0.630705, 4.357979, 8.889368], [6.952902, 6.370681, 8.124589], [0.630705, 1.117218, 7.799656], [6.917223, 3.112798, 7.211724], [1.842019, 4.987172, 5.686126], [0.630705, 7.10329, 6.083207], [0.630705, 2.763233, 5.127987], [0.630705, 9.379559, 15.152085], [1.891529, 3.924895, 15.801746], [0.630705, 6.07393, 16.287448], [1.895937, 8.149252, 16.906798], [0.630705, 2.660875, 17.544948], [1.896152, 4.807144, 18.105731], [0.630705, 6.900849, 18.691102], [1.895628, 8.991, 19.305636], [3.161653, 1.138705, 0.287897], [4.424474, 3.250258, 0.889105], [3.160666, 5.330762, 1.513743], [4.424474, 7.451908, 2.05695], [3.163593, 1.999327, 2.651504], [4.424474, 4.080644, 3.351289], [3.15873, 6.196594, 3.871864], [4.424474, 0.743662, 4.385481], [1.890426, 7.347924, 14.434196], [1.89338, 3.103126, 13.50821], [0.630705, 5.158073, 13.966735], [3.150315, 6.805949, 12.372626], [1.883731, 8.922495, 11.951751], [3.158267, 3.596003, 11.457535], [1.900999, 5.585738, 10.59818], [3.146869, 7.708381, 10.163139], [1.882347, 2.34756, 9.674696], [3.205408, 4.367636, 8.857078], [1.896047, 6.370681, 8.124589], [3.054074, 1.020355, 7.990723], [1.931726, 3.112798, 7.211724], [4.424474, 4.967632, 6.108789], [3.115133, 7.237307, 6.123112], [3.145351, 2.743841, 5.105915], [3.160564, 9.380507, 15.148823], [4.424474, 3.923021, 15.81151], [3.159678, 6.078265, 16.305224], [4.424474, 8.153505, 16.914151], [3.159067, 2.662455, 17.548507], [4.424474, 4.806365, 18.110177], [3.160559, 6.904923, 18.702985], [4.424474, 8.993484, 19.3153], [5.687296, 1.138705, 0.287897], [6.951085, 3.250126, 0.887156], [5.688283, 5.330762, 1.513743], [6.953626, 7.460111, 2.033934], [5.685356, 1.999327, 2.651504], [6.94802, 4.070376, 3.325459], [5.690219, 6.196594, 3.871864], [6.976004, 0.743289, 4.356569], [4.424474, 7.342948, 14.448299], [4.424474, 3.119557, 13.513913], [3.15824, 5.146429, 14.013717], [5.698634, 6.805949, 12.372626], [4.424474, 8.901428, 12.020389], [5.690682, 3.596003, 11.457535], [4.424474, 5.581569, 10.651144], [5.70208, 7.708381, 10.163139], [4.424474, 2.285252, 9.719608], [5.643541, 4.367636, 8.857078], [4.424474, 6.556434, 8.291827], [5.794875, 1.020355, 7.990723], [4.424474, 2.753676, 7.271962], [7.00693, 4.987172, 5.686126], [5.733816, 7.237307, 6.123112], [5.703598, 2.743841, 5.105915]]}, "relaxed_by_dft_angstrom": {"symbols": ["Cu", "Cu", "Cu", "Cu", "Cu", "Cu", "Cu", "Cu", "Cu", "Cu", "Cu", "Cu", "Cu", "Cu", "Cu", "Cu", "Cu", "Cu", "Cu", "Cu", "Cu", "Cu", "Cu", "Cu", "Cu", "Cu", "Cu", "Cu", "Cu", "Cu", "Cu", "Cu", "Cu", "Cu", "Cu", "Cu", "Cu", "Cu", "Cu", "Cu", "Cu", "Cu", "Cu", "Cu", "Cu", "Cu", "Cu", "Cu", "Cu", "Cu", "Cu", "Cu", "Cu", "Cu", "Cu", "Cu", "Cu", "Cu", "Cu", "Cu", "Cu", "Zr", "Cu", "Cu", "Cu", "Cu", "Cu", "Cu", "Cu", "Cu", "Cu", "Cu", "Cu", "Cu", "Cu", "Cu", "Cu", "Cu", "Cu", "Cu", "Cu", "Cu", "Cu", "Cu", "Cu", "Cu", "Cu", "Cu", "Cu", "Cu", "Cu", "Cu", "Cu", "Cu", "Cu", "Cu"], "cell": [[7.587539, 0.0, 0.0], [0.0, 7.587539, 0.0], [0.0, 2.402721, 19.598203]], "positions": [[5.689049, 9.387165, 15.147138], [6.959488, 3.928206, 15.798851], [5.689114, 6.079165, 16.309633], [6.952335, 8.151845, 16.904349], [5.69156, 2.664994, 17.545433], [6.951902, 4.808124, 18.108644], [5.687134, 6.906126, 18.703295], [6.951638, 8.990714, 19.304108], [0.630705, 1.138354, 0.273307], [1.896228, 3.248362, 0.889144], [0.630705, 5.325935, 1.485375], [1.897161, 7.461795, 2.032689], [0.630705, 2.005146, 2.642991], [1.900141, 4.069022, 3.316249], [0.630705, 6.193877, 3.791527], [1.873798, 0.738639, 4.355694], [6.959118, 7.346942, 14.442988], [6.957087, 3.109663, 13.503744], [5.690422, 5.152, 14.021671], [0.630705, 6.851514, 12.311398], [6.966391, 8.931395, 11.940119], [0.630705, 3.606359, 11.441258], [6.949221, 5.589083, 10.605772], [0.630705, 7.697884, 9.995077], [6.967487, 2.340092, 9.664736], [0.630705, 4.355266, 8.901474], [6.949059, 6.358789, 8.126829], [0.630705, 1.11776, 7.789057], [6.91091, 3.125908, 7.216229], [1.835872, 4.977707, 5.653924], [0.630705, 7.093742, 6.082829], [0.630705, 2.759031, 5.125091], [0.630705, 9.385845, 15.15424], [1.889461, 3.928206, 15.798851], [0.630705, 6.072407, 16.286772], [1.896614, 8.151845, 16.904349], [0.630705, 2.66068, 17.542495], [1.897047, 4.808124, 18.108644], [0.630705, 6.900633, 18.686234], [1.897311, 8.990714, 19.304108], [3.163084, 1.139228, 0.288382], [4.424474, 3.250856, 0.889406], [3.161405, 5.329853, 1.512686], [4.424474, 7.449795, 2.062649], [3.165408, 1.998055, 2.65218], [4.424474, 4.079627, 3.347095], [3.158398, 6.197518, 3.87202], [4.424474, 0.747239, 4.391997], [1.889831, 7.346942, 14.442988], [1.891862, 3.109663, 13.503744], [0.630705, 5.166006, 13.962668], [3.147843, 6.815314, 12.379925], [1.882558, 8.931395, 11.940119], [3.15554, 3.588988, 11.446416], [1.899728, 5.589083, 10.605772], [3.145421, 7.70693, 10.166108], [1.881462, 2.340092, 9.664736], [3.207199, 4.360833, 8.884592], [1.89989, 6.358789, 8.126829], [3.052412, 1.012358, 7.990198], [1.938039, 3.125908, 7.216229], [4.424474, 4.962457, 6.152485], [3.106997, 7.236071, 6.123724], [3.140995, 2.746482, 5.102178], [3.1599, 9.387165, 15.147138], [4.424474, 3.921864, 15.806418], [3.159835, 6.079165, 16.309633], [4.424474, 8.159593, 16.913486], [3.157389, 2.664994, 17.545433], [4.424474, 4.805176, 18.107528], [3.161815, 6.906126, 18.703295], [4.424474, 8.997584, 19.315045], [5.685865, 1.139228, 0.288382], [6.952721, 3.248362, 0.889144], [5.687544, 5.329853, 1.512686], [6.951787, 7.461795, 2.032689], [5.683541, 1.998055, 2.65218], [6.948807, 4.069022, 3.316249], [5.690551, 6.197518, 3.87202], [6.975151, 0.738639, 4.355694], [4.424474, 7.3444, 14.457476], [4.424474, 3.127406, 13.506611], [3.158527, 5.152, 14.021671], [5.701106, 6.815314, 12.379925], [4.424474, 8.907352, 12.016892], [5.693409, 3.588988, 11.446416], [4.424474, 5.58419, 10.667356], [5.703528, 7.70693, 10.166108], [4.424474, 2.271762, 9.719277], [5.64175, 4.360833, 8.884592], [4.424474, 6.557376, 8.317953], [5.796537, 1.012358, 7.990198], [4.424474, 2.737257, 7.286062], [7.013077, 4.977707, 5.653924], [5.741952, 7.236071, 6.123724], [5.707954, 2.746482, 5.102178]]}}, {"cell": "Σ9(221) tilt boundary with one Zr", "site": "in place of one Cu, 0.4 Å from site 9, with like sites only 2.53 Å apart, 13 neighbours at 2.61–3.00 Å and the next at 3.32", "energy_from_the_grain_eV": -0.491, "k_mesh": [4, 4, 2], "energy_eV": -634156.1445495412, "stress_GPa": [[-0.3088, -0.0, -0.0], [-0.0, 0.1592, 2.1229], [-0.0, 2.1229, -2.5382]], "total_site_moment_bohr_magnetons": 0.0, "start_made_by": "relaxation in the learned potential PET-OMat", "start_angstrom": {"symbols": ["Cu", "Cu", "Cu", "Cu", "Cu", "Cu", "Cu", "Cu", "Cu", "Cu", "Cu", "Cu", "Cu", "Cu", "Cu", "Cu", "Cu", "Cu", "Cu", "Cu", "Cu", "Cu", "Cu", "Cu", "Cu", "Cu", "Cu", "Cu", "Cu", "Cu", "Cu", "Cu", "Cu", "Cu", "Cu", "Cu", "Cu", "Cu", "Cu", "Cu", "Cu", "Cu", "Cu", "Cu", "Cu", "Cu", "Cu", "Cu", "Cu", "Cu", "Cu", "Cu", "Cu", "Cu", "Cu", "Cu", "Cu", "Cu", "Cu", "Cu", "Cu", "Cu", "Cu", "Cu", "Cu", "Cu", "Cu", "Cu", "Cu", "Cu", "Cu", "Cu", "Cu", "Cu", "Cu", "Cu", "Cu", "Cu", "Cu", "Cu", "Cu", "Cu", "Cu", "Cu", "Cu", "Cu", "Cu", "Cu", "Zr", "Cu", "Cu", "Cu", "Cu", "Cu", "Cu", "Cu"], "cell": [[7.587539, 0.0, 0.0], [0.0, 7.587539, 0.0], [0.0, 2.402721, 19.598203]], "positions": [[5.677186, 9.246696, 15.213891], [6.96259, 3.847092, 15.851424], [5.692524, 6.033365, 16.322112], [6.950228, 8.084963, 16.961764], [5.691261, 2.623311, 17.590279], [6.958068, 4.790944, 18.129377], [5.688908, 6.893973, 18.735791], [6.953691, 9.004453, 19.350193], [0.630704, 1.147519, 0.330271], [1.894255, 3.279258, 0.902172], [0.630704, 5.399965, 1.514158], [1.895862, 7.505209, 2.128545], [0.630704, 2.058548, 2.669232], [1.892812, 4.20457, 3.272898], [0.630704, 6.265913, 3.930273], [1.898863, 0.87727, 4.471729], [6.953109, 7.271547, 14.333187], [6.969282, 2.907368, 13.61273], [5.694915, 5.024461, 14.091662], [0.630704, 6.625433, 12.218154], [6.911433, 8.867391, 11.893886], [0.630704, 3.627855, 11.631016], [6.97937, 5.386074, 10.319053], [0.630704, 7.68737, 10.104335], [7.002873, 2.618857, 9.681302], [0.630704, 4.452395, 8.326636], [6.966914, 6.568147, 8.164247], [0.630704, 1.134112, 8.011615], [6.940357, 2.853162, 7.007654], [1.891806, 5.055313, 5.892228], [0.630704, 7.227842, 6.151407], [0.630704, 2.988605, 4.977544], [0.630704, 9.242326, 15.242965], [1.886358, 3.847092, 15.851424], [0.630704, 6.038681, 16.259983], [1.898719, 8.084963, 16.961764], [0.630704, 2.623839, 17.595579], [1.890879, 4.790944, 18.129377], [0.630704, 6.891148, 18.723217], [1.895257, 9.004453, 19.350193], [3.158807, 1.147418, 0.327221], [4.424474, 3.279211, 0.905131], [3.159734, 5.399987, 1.518535], [4.424474, 7.504498, 2.127708], [3.159269, 2.05723, 2.663996], [4.424474, 4.204288, 3.274207], [3.161007, 6.261528, 3.933956], [4.424474, 0.875133, 4.469121], [1.895839, 7.271547, 14.333187], [1.879665, 2.907368, 13.61273], [0.630704, 5.031208, 13.968075], [3.119576, 6.483729, 12.258708], [1.937514, 8.867391, 11.893886], [3.079359, 3.896603, 11.787042], [1.869577, 5.386074, 10.319053], [3.156874, 7.619507, 10.158821], [1.846075, 2.618857, 9.681302], [3.160931, 4.463251, 8.32904], [1.882033, 6.568147, 8.164247], [3.124843, 1.100821, 8.043726], [1.90859, 2.853162, 7.007654], [4.424474, 5.036784, 5.908069], [3.163081, 7.209748, 6.153818], [3.161081, 2.990101, 4.965369], [3.171761, 9.246696, 15.213891], [4.424474, 3.8317, 15.851574], [3.156424, 6.033365, 16.322112], [4.424474, 8.088497, 16.966327], [3.157686, 2.623311, 17.590279], [4.424474, 4.78558, 18.134896], [3.160039, 6.893973, 18.735791], [4.424474, 9.006982, 19.350454], [5.690141, 1.147418, 0.327221], [6.954693, 3.279258, 0.902172], [5.689214, 5.399987, 1.518535], [6.953086, 7.505209, 2.128545], [5.689678, 2.05723, 2.663996], [6.956136, 4.20457, 3.272898], [5.68794, 6.261528, 3.933956], [6.950085, 0.87727, 4.471729], [4.424474, 7.207162, 14.405764], [4.424474, 2.933404, 13.550048], [3.154032, 5.024461, 14.091662], [5.729371, 6.483729, 12.258708], [4.424474, 8.568416, 12.222145], [5.769589, 3.896603, 11.787042], [4.424474, 5.389309, 10.345268], [5.692074, 7.619507, 10.158821], [4.424474, 2.536511, 9.950048], [5.688016, 4.463251, 8.32904], [4.424474, 6.575642, 8.184178], [5.724105, 1.100821, 8.043726], [4.424474, 2.81649, 7.016628], [6.957142, 5.055313, 5.892228], [5.685867, 7.209748, 6.153818], [5.687867, 2.990101, 4.965369]]}, "relaxed_by_dft_angstrom": {"symbols": ["Cu", "Cu", "Cu", "Cu", "Cu", "Cu", "Cu", "Cu", "Cu", "Cu", "Cu", "Cu", "Cu", "Cu", "Cu", "Cu", "Cu", "Cu", "Cu", "Cu", "Cu", "Cu", "Cu", "Cu", "Cu", "Cu", "Cu", "Cu", "Cu", "Cu", "Cu", "Cu", "Cu", "Cu", "Cu", "Cu", "Cu", "Cu", "Cu", "Cu", "Cu", "Cu", "Cu", "Cu", "Cu", "Cu", "Cu", "Cu", "Cu", "Cu", "Cu", "Cu", "Cu", "Cu", "Cu", "Cu", "Cu", "Cu", "Cu", "Cu", "Cu", "Cu", "Cu", "Cu", "Cu", "Cu", "Cu", "Cu", "Cu", "Cu", "Cu", "Cu", "Cu", "Cu", "Cu", "Cu", "Cu", "Cu", "Cu", "Cu", "Cu", "Cu", "Cu", "Cu", "Cu", "Cu", "Cu", "Cu", "Zr", "Cu", "Cu", "Cu", "Cu", "Cu", "Cu", "Cu"], "cell": [[7.587539, 0.0, 0.0], [0.0, 7.587539, 0.0], [0.0, 2.402721, 19.598203]], "positions": [[5.676764, 9.2559, 15.21832], [6.964002, 3.848629, 15.847641], [5.692315, 6.032473, 16.328982], [6.948817, 8.089442, 16.963003], [5.691862, 2.62584, 17.590969], [6.958645, 4.791477, 18.129484], [5.689137, 6.894737, 18.735448], [6.954699, 9.005237, 19.351112], [0.630704, 1.14465, 0.330682], [1.895001, 3.277056, 0.904291], [0.630704, 5.393335, 1.512899], [1.895864, 7.502078, 2.130971], [0.630704, 2.055105, 2.670666], [1.894742, 4.199707, 3.273642], [0.630704, 6.258884, 3.926337], [1.89694, 0.870379, 4.469317], [6.952134, 7.269724, 14.345952], [6.969987, 2.900756, 13.610108], [5.693421, 5.02641, 14.100364], [0.630704, 6.656114, 12.217953], [6.898144, 8.896134, 11.856968], [0.630704, 3.623196, 11.623334], [6.985424, 5.384379, 10.310889], [0.630704, 7.689983, 10.093348], [7.011856, 2.630906, 9.658464], [0.630704, 4.458252, 8.31186], [6.963974, 6.566566, 8.160093], [0.630704, 1.124596, 7.996546], [6.939904, 2.850183, 7.009902], [1.895037, 5.049131, 5.884539], [0.630704, 7.210568, 6.145973], [0.630704, 2.990272, 4.977834], [0.630704, 9.244269, 15.244844], [1.884946, 3.848629, 15.847641], [0.630704, 6.039715, 16.255917], [1.90013, 8.089442, 16.963003], [0.630704, 2.625313, 17.592369], [1.890302, 4.791477, 18.129484], [0.630704, 6.891591, 18.71987], [1.894249, 9.005237, 19.351112], [3.158788, 1.14552, 0.32838], [4.424474, 3.279619, 0.91146], [3.158121, 5.39772, 1.518622], [4.424474, 7.499647, 2.12945], [3.160188, 2.052887, 2.666518], [4.424474, 4.202509, 3.275946], [3.161102, 6.256758, 3.937865], [4.424474, 0.867737, 4.4679], [1.896813, 7.269724, 14.345952], [1.878961, 2.900756, 13.610108], [0.630704, 5.032994, 13.955643], [3.113237, 6.480008, 12.263082], [1.950803, 8.896134, 11.856968], [3.066256, 3.934922, 11.804982], [1.863524, 5.384379, 10.310889], [3.152488, 7.599916, 10.159047], [1.837092, 2.630906, 9.658464], [3.163377, 4.462882, 8.317997], [1.884974, 6.566566, 8.160093], [3.12512, 1.102551, 8.056441], [1.909043, 2.850183, 7.009902], [4.424474, 5.036252, 5.910328], [3.161214, 7.20953, 6.154148], [3.161626, 2.985993, 4.966359], [3.172184, 9.2559, 15.21832], [4.424474, 3.830383, 15.853293], [3.156632, 6.032473, 16.328982], [4.424474, 8.094233, 16.967401], [3.157086, 2.62584, 17.590969], [4.424474, 4.788005, 18.141254], [3.159811, 6.894737, 18.735448], [4.424474, 9.006871, 19.351152], [5.690159, 1.14552, 0.32838], [6.953946, 3.277056, 0.904291], [5.690827, 5.39772, 1.518622], [6.953083, 7.502078, 2.130971], [5.68876, 2.052887, 2.666518], [6.954206, 4.199707, 3.273642], [5.687846, 6.256758, 3.937865], [6.952008, 0.870379, 4.469317], [4.424474, 7.206912, 14.424231], [4.424474, 2.932772, 13.53745], [3.155527, 5.02641, 14.100364], [5.73571, 6.480008, 12.263082], [4.424474, 8.536092, 12.258039], [5.782691, 3.934922, 11.804982], [4.424474, 5.398101, 10.338204], [5.696459, 7.599916, 10.159047], [4.424474, 2.531357, 10.003994], [5.685571, 4.462882, 8.317997], [4.424474, 6.57262, 8.176146], [5.723828, 1.102551, 8.056441], [4.424474, 2.81545, 7.018618], [6.953911, 5.049131, 5.884539], [5.687734, 7.20953, 6.154148], [5.687322, 2.985993, 4.966359]]}}, {"cell": "clean Σ5(100) twist boundary", "dft_version": "0.2.0", "k_mesh": [4, 4, 2], "energy_eV": -663116.5369925527, "stress_GPa": [[1.9178, -0.0, -0.0], [-0.0, 1.9178, -0.0], [-0.0, -0.0, 0.3681]], "total_site_moment_bohr_magnetons": 0.0, "start_made_by": "relaxation in the learned potential PET-OMat", "start_angstrom": {"symbols": ["Cu", "Cu", "Cu", "Cu", "Cu", "Cu", "Cu", "Cu", "Cu", "Cu", "Cu", "Cu", "Cu", "Cu", "Cu", "Cu", "Cu", "Cu", "Cu", "Cu", "Cu", "Cu", "Cu", "Cu", "Cu", "Cu", "Cu", "Cu", "Cu", "Cu", "Cu", "Cu", "Cu", "Cu", "Cu", "Cu", "Cu", "Cu", "Cu", "Cu", "Cu", "Cu", "Cu", "Cu", "Cu", "Cu", "Cu", "Cu", "Cu", "Cu", "Cu", "Cu", "Cu", "Cu", "Cu", "Cu", "Cu", "Cu", "Cu", "Cu", "Cu", "Cu", "Cu", "Cu", "Cu", "Cu", "Cu", "Cu", "Cu", "Cu", "Cu", "Cu", "Cu", "Cu", "Cu", "Cu", "Cu", "Cu", "Cu", "Cu", "Cu", "Cu", "Cu", "Cu", "Cu", "Cu", "Cu", "Cu", "Cu", "Cu", "Cu", "Cu", "Cu", "Cu", "Cu", "Cu", "Cu", "Cu", "Cu", "Cu"], "cell": [[7.587539, -2.52918, 0.0], [2.52918, 7.587539, 0.0], [0.0, 0.0, 18.470154]], "positions": [[7.261656, 2.404228, 14.941692], [2.287667, 2.34322, 14.941692], [2.275986, 4.945088, 14.718425], [9.851844, 5.017777, 14.941692], [7.407034, -0.10159, 14.941692], [8.618643, 3.662441, 16.676034], [3.520868, 3.698556, 16.676034], [6.051698, 1.131611, 16.676034], [1.011396, 1.151319, 16.74681], [8.616992, 1.171027, 16.676034], [9.851674, 4.936952, 0.010568], [7.326209, -0.10142, 0.010568], [7.342481, 2.404058, 0.010568], [2.287837, 2.424045, 0.010568], [2.275986, 4.945088, 0.010568], [1.011396, 1.151319, 1.74448], [8.616992, 1.171027, 1.815255], [8.618643, 3.662441, 1.815255], [3.520868, 3.698556, 1.815255], [6.051698, 1.131611, 1.815255], [2.287667, 2.34322, 3.549598], [2.275986, 4.945088, 3.772865], [4.793484, 2.488598, 3.549598], [7.407034, -0.10159, 3.549598], [7.261656, 2.404228, 3.549598], [8.144241, 2.110033, 12.784675], [2.581862, 3.225805, 12.784675], [9.557648, 4.135192, 12.784675], [6.524449, 0.192605, 12.784675], [1.011396, 1.151319, 13.007942], [2.275986, 4.945088, 10.979556], [4.32593, 3.430202, 11.050332], [6.320052, 1.936674, 11.050332], [8.348638, 0.365964, 11.050332], [7.81358, 3.930795, 11.050332], [6.58921, 0.144246, 9.245645], [1.011396, 1.151319, 9.245645], [8.07948, 2.158392, 9.245645], [2.533503, 3.161043, 9.245645], [9.606008, 4.199954, 9.245645], [8.348638, 0.365964, 7.440958], [2.755221, 1.401616, 7.440958], [2.275986, 4.945088, 7.511734], [4.32593, 3.430202, 7.440958], [6.320052, 1.936674, 7.440958], [2.581862, 3.225805, 5.706615], [9.557648, 4.135192, 5.706615], [6.524449, 0.192605, 5.706615], [1.011396, 1.151319, 5.483348], [8.144241, 2.110033, 5.706615], [2.203297, -0.124952, 14.941692], [7.346026, 4.872399, 14.941692], [4.805165, -0.113271, 14.718425], [4.793484, 2.488598, 14.941692], [4.877854, 4.956769, 14.941692], [3.560284, 1.133261, 16.676034], [6.050047, -1.359803, 16.676034], [3.522518, 6.18997, 16.676034], [6.069755, 3.680498, 16.74681], [6.087813, 6.229386, 16.676034], [4.793315, 2.407773, 0.010568], [4.797029, 4.956939, 0.010568], [2.284122, -0.125121, 0.010568], [7.346196, 4.953224, 0.010568], [4.805165, -0.113271, 0.010568], [6.069755, 3.680498, 1.74448], [6.087813, 6.229386, 1.815255], [3.560284, 1.133261, 1.815255], [6.050047, -1.359803, 1.815255], [3.522518, 6.18997, 1.815255], [7.346026, 4.872399, 3.549598], [4.805165, -0.113271, 3.772865], [9.851844, 5.017777, 3.549598], [4.877854, 4.956769, 3.549598], [2.203297, -0.124952, 3.549598], [3.085882, -0.419147, 12.784675], [7.640221, 5.754985, 12.784675], [4.499289, 1.606012, 12.784675], [3.995269, 5.250964, 12.784675], [6.069755, 3.680498, 13.007942], [4.805165, -0.113271, 10.979556], [6.85511, -1.628157, 11.050332], [3.790872, 6.995033, 11.050332], [5.819459, 5.424323, 11.050332], [2.755221, 1.401616, 11.050332], [4.060031, 5.202605, 9.245645], [6.069755, 3.680498, 9.245645], [3.021121, -0.370788, 9.245645], [7.591862, 5.690223, 9.245645], [4.547649, 1.670774, 9.245645], [5.819459, 5.424323, 7.440958], [7.81358, 3.930795, 7.440958], [4.805165, -0.113271, 7.511734], [6.85511, -1.628157, 7.440958], [3.790872, 6.995033, 7.440958], [7.640221, 5.754985, 5.706615], [4.499289, 1.606012, 5.706615], [3.995269, 5.250964, 5.706615], [6.069755, 3.680498, 5.483348], [3.085882, -0.419147, 5.706615]]}, "relaxed_by_dft_angstrom": {"symbols": ["Cu", "Cu", "Cu", "Cu", "Cu", "Cu", "Cu", "Cu", "Cu", "Cu", "Cu", "Cu", "Cu", "Cu", "Cu", "Cu", "Cu", "Cu", "Cu", "Cu", "Cu", "Cu", "Cu", "Cu", "Cu", "Cu", "Cu", "Cu", "Cu", "Cu", "Cu", "Cu", "Cu", "Cu", "Cu", "Cu", "Cu", "Cu", "Cu", "Cu", "Cu", "Cu", "Cu", "Cu", "Cu", "Cu", "Cu", "Cu", "Cu", "Cu", "Cu", "Cu", "Cu", "Cu", "Cu", "Cu", "Cu", "Cu", "Cu", "Cu", "Cu", "Cu", "Cu", "Cu", "Cu", "Cu", "Cu", "Cu", "Cu", "Cu", "Cu", "Cu", "Cu", "Cu", "Cu", "Cu", "Cu", "Cu", "Cu", "Cu", "Cu", "Cu", "Cu", "Cu", "Cu", "Cu", "Cu", "Cu", "Cu", "Cu", "Cu", "Cu", "Cu", "Cu", "Cu", "Cu", "Cu", "Cu", "Cu", "Cu"], "cell": [[7.587539, -2.52918, 0.0], [2.52918, 7.587539, 0.0], [0.0, 0.0, 18.470154]], "positions": [[7.261656, 2.404228, 14.941692], [2.287667, 2.34322, 14.941692], [2.275986, 4.945088, 14.718425], [9.851844, 5.017777, 14.941692], [7.407034, -0.10159, 14.941692], [8.618643, 3.662441, 16.676035], [3.520868, 3.698556, 16.676035], [6.051698, 1.131611, 16.676035], [1.011396, 1.151319, 16.74681], [8.616992, 1.171027, 16.676035], [9.851674, 4.936952, 0.010568], [7.326209, -0.10142, 0.010568], [7.342481, 2.404058, 0.010568], [2.287836, 2.424045, 0.010568], [2.275986, 4.945088, 0.010568], [1.011396, 1.151319, 1.744479], [8.616992, 1.171027, 1.815255], [8.618643, 3.662441, 1.815255], [3.520868, 3.698556, 1.815255], [6.051698, 1.131611, 1.815255], [2.287667, 2.34322, 3.549598], [2.275986, 4.945088, 3.772865], [4.793484, 2.488598, 3.549598], [7.407034, -0.10159, 3.549598], [7.261656, 2.404228, 3.549598], [8.144241, 2.110032, 12.784675], [2.581862, 3.225805, 12.784675], [9.557649, 4.135192, 12.784675], [6.524449, 0.192605, 12.784675], [1.011396, 1.151319, 13.007942], [2.275986, 4.945088, 10.979556], [4.32593, 3.430202, 11.050332], [6.320052, 1.936674, 11.050332], [8.348638, 0.365964, 11.050332], [7.81358, 3.930795, 11.050332], [6.58921, 0.144246, 9.245645], [1.011396, 1.151319, 9.245645], [8.07948, 2.158392, 9.245645], [2.533503, 3.161043, 9.245645], [9.606008, 4.199954, 9.245645], [8.348638, 0.365964, 7.440958], [2.755221, 1.401616, 7.440958], [2.275986, 4.945088, 7.511733], [4.32593, 3.430202, 7.440958], [6.320052, 1.936674, 7.440958], [2.581862, 3.225805, 5.706615], [9.557649, 4.135192, 5.706615], [6.524449, 0.192605, 5.706615], [1.011396, 1.151319, 5.483348], [8.144241, 2.110032, 5.706615], [2.203297, -0.124952, 14.941692], [7.346026, 4.872399, 14.941692], [4.805165, -0.113271, 14.718425], [4.793484, 2.488598, 14.941692], [4.877854, 4.956769, 14.941692], [3.560283, 1.133261, 16.676035], [6.050047, -1.359803, 16.676035], [3.522518, 6.18997, 16.676035], [6.069755, 3.680498, 16.74681], [6.087813, 6.229386, 16.676035], [4.793315, 2.407773, 0.010568], [4.797029, 4.956939, 0.010568], [2.284122, -0.125122, 0.010568], [7.346196, 4.953224, 0.010568], [4.805165, -0.113271, 0.010568], [6.069755, 3.680498, 1.744479], [6.087813, 6.229386, 1.815255], [3.560283, 1.133261, 1.815255], [6.050047, -1.359803, 1.815255], [3.522518, 6.18997, 1.815255], [7.346026, 4.872399, 3.549598], [4.805165, -0.113271, 3.772865], [9.851844, 5.017777, 3.549598], [4.877854, 4.956769, 3.549598], [2.203297, -0.124952, 3.549598], [3.085882, -0.419147, 12.784675], [7.640221, 5.754985, 12.784675], [4.499289, 1.606012, 12.784675], [3.995269, 5.250964, 12.784675], [6.069755, 3.680498, 13.007942], [4.805165, -0.113271, 10.979556], [6.85511, -1.628158, 11.050332], [3.790872, 6.995033, 11.050332], [5.819459, 5.424323, 11.050332], [2.755221, 1.401616, 11.050332], [4.060031, 5.202605, 9.245645], [6.069755, 3.680498, 9.245645], [3.02112, -0.370788, 9.245645], [7.591862, 5.690223, 9.245645], [4.547648, 1.670774, 9.245645], [5.819459, 5.424323, 7.440958], [7.81358, 3.930795, 7.440958], [4.805165, -0.113271, 7.511733], [6.85511, -1.628158, 7.440958], [3.790872, 6.995033, 7.440958], [7.640221, 5.754985, 5.706615], [4.499289, 1.606012, 5.706615], [3.995269, 5.250964, 5.706615], [6.069755, 3.680498, 5.483348], [3.085882, -0.419147, 5.706615]]}}, {"cell": "Σ5(100) twist boundary with one Zr", "site": "in place of one Cu, 0.2 Å from site 4, 12 neighbours at 2.70–2.73 Å and the next at 3.43", "energy_from_the_grain_eV": -0.952, "k_mesh": [4, 4, 2], "energy_eV": -660680.8171968426, "stress_GPa": [[0.2045, 0.0, 0.0], [0.0, 0.2045, -0.0], [0.0, -0.0, -0.9526]], "total_site_moment_bohr_magnetons": 0.0, "start_made_by": "relaxation in the learned potential PET-OMat", "start_angstrom": {"symbols": ["Cu", "Cu", "Cu", "Cu", "Cu", "Cu", "Cu", "Cu", "Cu", "Cu", "Cu", "Cu", "Cu", "Cu", "Cu", "Cu", "Cu", "Cu", "Cu", "Cu", "Cu", "Cu", "Cu", "Cu", "Cu", "Cu", "Cu", "Cu", "Cu", "Cu", "Cu", "Cu", "Cu", "Cu", "Cu", "Cu", "Cu", "Cu", "Cu", "Cu", "Cu", "Cu", "Cu", "Cu", "Cu", "Cu", "Cu", "Cu", "Cu", "Cu", "Cu", "Cu", "Cu", "Cu", "Cu", "Cu", "Cu", "Cu", "Cu", "Cu", "Cu", "Cu", "Cu", "Cu", "Cu", "Cu", "Cu", "Cu", "Cu", "Cu", "Cu", "Cu", "Cu", "Cu", "Cu", "Cu", "Cu", "Cu", "Cu", "Cu", "Cu", "Cu", "Cu", "Cu", "Cu", "Cu", "Cu", "Cu", "Cu", "Cu", "Cu", "Cu", "Zr", "Cu", "Cu", "Cu", "Cu", "Cu", "Cu", "Cu"], "cell": [[7.587539, -2.52918, 0.0], [2.52918, 7.587539, 0.0], [0.0, 0.0, 18.470154]], "positions": [[7.255011, 2.413205, 14.977568], [2.282876, 2.339327, 14.977568], [2.276703, 4.948558, 14.753236], [9.858069, 5.028609, 14.977568], [7.404521, -0.091481, 14.970748], [8.623216, 3.667761, 16.695607], [3.51773, 3.700176, 16.695607], [6.04878, 1.13388, 16.701221], [1.012113, 1.154789, 16.765859], [8.61586, 1.178352, 16.695607], [9.858349, 4.940564, 0.01761], [7.33025, -0.097883, 0.021433], [7.343057, 2.413485, 0.01761], [2.282596, 2.427373, 0.01761], [2.276703, 4.948558, 0.02516], [1.012113, 1.154789, 1.763997], [8.607991, 1.175101, 1.812971], [8.619965, 3.67563, 1.812971], [3.520981, 3.692307, 1.812971], [6.066991, 1.153872, 1.807254], [2.253522, 2.385159, 3.518707], [2.276703, 4.948558, 3.768176], [4.773494, 2.484826, 3.613154], [7.40051, -0.077413, 3.613154], [7.300843, 2.44256, 3.518707], [8.147443, 2.098414, 12.84009], [2.597667, 3.231759, 12.84009], [9.543278, 4.136178, 12.84009], [6.520769, 0.19169, 12.817538], [1.012113, 1.154789, 13.052077], [2.276703, 4.948558, 11.039489], [4.322595, 3.444609, 11.116432], [6.325624, 1.943033, 11.100175], [8.360293, 0.373486, 11.116432], [7.81835, 3.923327, 11.116432], [6.608428, 0.161784, 9.301969], [1.012113, 1.154789, 9.32411], [8.098179, 2.190382, 9.291936], [2.5057, 3.182496, 9.291936], [9.635246, 4.185441, 9.291936], [8.194395, 0.430547, 7.40159], [2.60907, 1.471283, 7.514364], [2.276703, 4.948558, 7.543552], [4.265535, 3.278711, 7.40159], [6.386967, 2.087011, 7.514364], [2.435926, 3.248771, 5.724204], [9.705019, 4.119166, 5.724204], [6.055134, 1.159849, 5.278631], [1.012113, 1.154789, 5.503967], [8.164455, 2.260155, 5.724204], [2.207244, -0.128121, 14.970748], [7.353383, 4.879099, 14.970748], [4.805883, -0.109801, 14.747109], [4.787563, 2.488837, 14.970748], [4.885934, 4.954731, 14.977568], [3.562202, 1.133096, 16.701221], [6.049564, -1.352698, 16.701221], [3.525086, 6.189585, 16.695607], [6.070473, 3.683968, 16.765859], [6.092166, 6.234057, 16.701221], [4.793965, 2.414566, 0.021433], [4.797889, 4.954451, 0.01761], [2.281515, -0.121719, 0.021433], [7.346981, 4.95337, 0.021433], [4.805883, -0.109801, 0.037957], [6.070473, 3.683968, 1.763997], [6.073955, 6.214065, 1.807254], [3.54221, 1.151307, 1.807254], [6.069556, -1.370909, 1.807254], [3.532955, 6.192836, 1.812971], [7.367451, 4.883111, 3.613154], [4.805883, -0.109801, 3.558108], [9.887424, 4.982777, 3.518707], [4.840102, 4.925377, 3.518707], [2.211256, -0.14219, 3.613154], [3.090996, -0.411293, 12.817538], [7.636554, 5.762851, 12.817538], [4.504391, 1.605085, 12.817538], [3.993503, 5.269523, 12.84009], [6.070473, 3.683968, 13.052077], [4.805883, -0.109801, 11.006964], [6.858717, -1.629542, 11.100175], [3.780652, 6.994451, 11.116432], [5.815322, 5.424904, 11.100175], [2.753049, 1.40994, 11.100175], [4.042766, 5.177555, 9.291936], [6.070473, 3.683968, 9.32411], [3.003337, -0.381386, 9.301969], [7.606648, 5.675192, 9.301969], [4.534298, 1.692745, 9.301969], [5.753978, 5.280925, 7.514364], [7.875411, 4.089226, 7.40159], [4.805883, -0.109801, 7.295368], [7.002695, -1.690886, 7.514364], [3.946551, 6.93739, 7.40159], [8.604713, 6.228486, 5.278631], [3.536232, 1.13945, 5.278631], [3.976491, 5.107781, 5.724204], [6.070473, 3.683968, 5.503967], [3.556631, -1.379452, 5.278631]]}, "relaxed_by_dft_angstrom": {"symbols": ["Cu", "Cu", "Cu", "Cu", "Cu", "Cu", "Cu", "Cu", "Cu", "Cu", "Cu", "Cu", "Cu", "Cu", "Cu", "Cu", "Cu", "Cu", "Cu", "Cu", "Cu", "Cu", "Cu", "Cu", "Cu", "Cu", "Cu", "Cu", "Cu", "Cu", "Cu", "Cu", "Cu", "Cu", "Cu", "Cu", "Cu", "Cu", "Cu", "Cu", "Cu", "Cu", "Cu", "Cu", "Cu", "Cu", "Cu", "Cu", "Cu", "Cu", "Cu", "Cu", "Cu", "Cu", "Cu", "Cu", "Cu", "Cu", "Cu", "Cu", "Cu", "Cu", "Cu", "Cu", "Cu", "Cu", "Cu", "Cu", "Cu", "Cu", "Cu", "Cu", "Cu", "Cu", "Cu", "Cu", "Cu", "Cu", "Cu", "Cu", "Cu", "Cu", "Cu", "Cu", "Cu", "Cu", "Cu", "Cu", "Cu", "Cu", "Cu", "Cu", "Zr", "Cu", "Cu", "Cu", "Cu", "Cu", "Cu", "Cu"], "cell": [[7.587539, -2.52918, 0.0], [2.52918, 7.587539, 0.0], [0.0, 0.0, 18.470154]], "positions": [[7.258091, 2.411757, 14.976033], [2.284325, 2.342407, 14.976033], [2.276703, 4.948558, 14.752132], [9.856621, 5.02553, 14.976033], [7.404472, -0.094994, 14.975174], [8.620606, 3.666525, 16.694625], [3.52034, 3.701412, 16.694625], [6.049155, 1.135806, 16.702564], [1.012113, 1.154789, 16.768336], [8.617096, 1.175742, 16.694625], [9.857192, 4.939471, 0.014638], [7.330543, -0.09573, 0.022764], [7.344149, 2.412328, 0.014638], [2.283754, 2.428465, 0.014638], [2.276703, 4.948558, 0.023234], [1.012113, 1.154789, 1.760032], [8.608878, 1.175782, 1.809197], [8.620646, 3.674743, 1.809197], [3.520299, 3.693194, 1.809197], [6.067558, 1.154844, 1.805353], [2.254244, 2.389938, 3.516168], [2.276703, 4.948558, 3.767772], [4.780334, 2.480053, 3.599903], [7.395737, -0.084253, 3.599903], [7.305622, 2.441838, 3.516168], [8.147629, 2.098972, 12.840623], [2.59711, 3.231945, 12.840623], [9.543836, 4.135991, 12.840623], [6.521516, 0.192883, 12.824372], [1.012113, 1.154789, 13.047262], [2.276703, 4.948558, 11.035931], [4.320152, 3.446879, 11.119674], [6.322213, 1.938789, 11.10441], [8.362563, 0.375929, 11.119674], [7.820793, 3.921058, 11.119674], [6.613169, 0.163515, 9.309417], [1.012113, 1.154789, 9.333047], [8.094675, 2.193184, 9.292453], [2.502897, 3.178991, 9.292453], [9.638048, 4.188945, 9.292453], [8.186928, 0.440999, 7.40822], [2.589155, 1.473669, 7.512026], [2.276703, 4.948558, 7.549234], [4.255083, 3.271244, 7.40822], [6.389353, 2.106927, 7.512026], [2.425185, 3.249836, 5.727549], [9.715761, 4.118101, 5.727549], [6.065988, 1.159975, 5.27003], [1.012113, 1.154789, 5.493585], [8.16552, 2.270897, 5.727549], [2.207293, -0.124608, 14.975174], [7.34987, 4.879148, 14.975174], [4.805883, -0.109801, 14.751581], [4.791076, 2.488788, 14.975174], [4.882855, 4.95618, 14.976033], [3.560275, 1.133471, 16.702564], [6.05149, -1.353074, 16.702564], [3.52385, 6.192195, 16.694625], [6.070473, 3.683968, 16.768336], [6.09179, 6.23213, 16.702564], [4.791812, 2.414859, 0.022764], [4.796796, 4.955609, 0.014638], [2.281223, -0.123872, 0.022764], [7.349134, 4.953078, 0.022764], [4.805883, -0.109801, 0.037146], [6.070473, 3.683968, 1.760032], [6.073387, 6.213093, 1.805353], [3.541238, 1.151874, 1.805353], [6.070528, -1.371477, 1.805353], [3.532068, 6.192155, 1.809197], [7.360611, 4.887884, 3.599903], [4.805883, -0.109801, 3.55682], [9.886702, 4.977999, 3.516168], [4.835324, 4.926099, 3.516168], [2.216029, -0.13535, 3.599903], [3.09025, -0.412485, 12.824372], [7.637747, 5.762105, 12.824372], [4.503199, 1.605832, 12.824372], [3.993316, 5.268965, 12.840623], [6.070473, 3.683968, 13.047262], [4.805883, -0.109801, 11.013245], [6.854473, -1.626131, 11.10441], [3.778383, 6.992007, 11.119674], [5.818733, 5.429147, 11.10441], [2.757292, 1.406529, 11.10441], [4.04627, 5.174752, 9.292453], [6.070473, 3.683968, 9.333047], [2.998597, -0.383118, 9.309417], [7.608379, 5.670452, 9.309417], [4.532566, 1.697485, 9.309417], [5.751592, 5.26101, 7.512026], [7.885863, 4.096693, 7.40822], [4.805883, -0.109801, 7.295558], [7.02261, -1.693272, 7.512026], [3.954018, 6.926938, 7.40822], [8.604839, 6.217633, 5.27003], [3.536107, 1.150304, 5.27003], [3.975426, 5.09704, 5.727549], [6.070473, 3.683968, 5.493585], [3.545778, -1.379577, 5.27003]]}}, {"cell": "Σ5(100) twist boundary with one Zr", "site": "in place of one Cu, 0.0 Å from site 2, 12 neighbours at 2.70–2.75 Å and the next at 3.43", "energy_from_the_grain_eV": -0.889, "k_mesh": [4, 4, 2], "energy_eV": -660680.7492346423, "stress_GPa": [[0.6761, 0.0, 0.0], [0.0, 0.6761, -0.0], [0.0, -0.0, -1.0368]], "total_site_moment_bohr_magnetons": 0.0, "start_made_by": "relaxation in the learned potential PET-OMat", "start_angstrom": {"symbols": ["Cu", "Cu", "Cu", "Cu", "Cu", "Cu", "Cu", "Cu", "Cu", "Cu", "Cu", "Cu", "Cu", "Cu", "Cu", "Cu", "Cu", "Cu", "Cu", "Cu", "Cu", "Zr", "Cu", "Cu", "Cu", "Cu", "Cu", "Cu", "Cu", "Cu", "Cu", "Cu", "Cu", "Cu", "Cu", "Cu", "Cu", "Cu", "Cu", "Cu", "Cu", "Cu", "Cu", "Cu", "Cu", "Cu", "Cu", "Cu", "Cu", "Cu", "Cu", "Cu", "Cu", "Cu", "Cu", "Cu", "Cu", "Cu", "Cu", "Cu", "Cu", "Cu", "Cu", "Cu", "Cu", "Cu", "Cu", "Cu", "Cu", "Cu", "Cu", "Cu", "Cu", "Cu", "Cu", "Cu", "Cu", "Cu", "Cu", "Cu", "Cu", "Cu", "Cu", "Cu", "Cu", "Cu", "Cu", "Cu", "Cu", "Cu", "Cu", "Cu", "Cu", "Cu", "Cu", "Cu", "Cu", "Cu", "Cu", "Cu"], "cell": [[7.587539, -2.52918, 0.0], [2.52918, 7.587539, 0.0], [0.0, 0.0, 18.470154]], "positions": [[7.263084, 2.406294, 14.935521], [2.289787, 2.347399, 14.935521], [2.276703, 4.948557, 14.719826], [9.851158, 5.020535, 14.935521], [7.414238, -0.09939, 14.929577], [8.620698, 3.666767, 16.666409], [3.520247, 3.701167, 16.666409], [6.052627, 1.128629, 16.647705], [1.012113, 1.154788, 16.725864], [8.616852, 1.175833, 16.666409], [9.855294, 4.955546, -0.021351], [7.310473, -0.10391, -0.027141], [7.328073, 2.410429, -0.021351], [2.285651, 2.412388, -0.021351], [2.276703, 4.948557, -0.002057], [1.012113, 1.154788, 1.723002], [8.584589, 1.155572, 1.748282], [8.600436, 3.69903, 1.748282], [3.540509, 3.668904, 1.748282], [6.026647, 1.145842, 1.802151], [2.263443, 2.22396, 3.5691], [2.276703, 4.948557, 3.789446], [4.690797, 2.509009, 3.566244], [7.424694, 0.005283, 3.566244], [7.139645, 2.432637, 3.5691], [8.148194, 2.113998, 12.788786], [2.582083, 3.232509, 12.788786], [9.558862, 4.135425, 12.788786], [6.523503, 0.20313, 12.787402], [1.012113, 1.154788, 13.009861], [2.276703, 4.948557, 10.987856], [4.322494, 3.435307, 11.062612], [6.32107, 1.948126, 11.06829], [8.350991, 0.373586, 11.062612], [7.818451, 3.932628, 11.062612], [6.588638, 0.156972, 9.284568], [1.012113, 1.154788, 9.273083], [8.086222, 2.162552, 9.257473], [2.533528, 3.170537, 9.257473], [9.607417, 4.197397, 9.257473], [8.343365, 0.36076, 7.476183], [2.76933, 1.382873, 7.497772], [2.276703, 4.948557, 7.496172], [4.33532, 3.42768, 7.476183], [6.298558, 1.92675, 7.497772], [2.573593, 3.155842, 5.77], [9.567352, 4.212092, 5.77], [6.519417, 0.174961, 5.732058], [1.012113, 1.154788, 5.526784], [8.071527, 2.122487, 5.77], [2.197527, -0.120214, 14.929577], [7.345475, 4.869382, 14.929577], [4.805882, -0.109802, 14.707386], [4.79547, 2.498553, 14.929577], [4.877861, 4.961641, 14.935521], [3.567451, 1.136943, 16.647705], [6.044314, -1.356547, 16.647705], [3.524093, 6.192101, 16.666409], [6.070472, 3.683967, 16.725864], [6.088318, 6.239305, 16.647705], [4.79999, 2.394788, -0.027141], [4.812872, 4.957505, -0.021351], [2.301292, -0.115695, -0.027141], [7.340955, 4.973146, -0.027141], [4.805882, -0.109802, -0.012178], [6.070472, 3.683967, 1.723002], [6.114298, 6.222092, 1.802151], [3.550238, 1.110962, 1.802151], [6.061527, -1.330567, 1.802151], [3.556356, 6.212363, 1.748282], [7.450148, 4.858926, 3.566244], [4.805882, -0.109802, 3.77486], [9.877502, 5.143974, 3.5691], [5.0013, 4.935297, 3.5691], [2.187071, -0.224888, 3.566244], [3.088262, -0.422735, 12.787402], [7.647995, 5.760116, 12.787402], [4.49295, 1.607818, 12.787402], [3.992751, 5.253937, 12.788786], [6.070472, 3.683967, 13.009861], [4.805882, -0.109802, 10.996835], [6.86381, -1.62499, 11.06829], [3.789954, 6.994348, 11.062612], [5.819875, 5.419809, 11.06829], [2.747955, 1.405385, 11.06829], [4.054723, 5.205382, 9.257473], [6.070472, 3.683967, 9.273083], [3.023127, -0.376577, 9.284568], [7.601837, 5.694981, 9.284568], [4.539108, 1.672953, 9.284568], [5.842387, 5.441184, 7.497772], [7.805625, 3.940254, 7.476183], [4.805882, -0.109802, 7.546025], [6.842435, -1.602478, 7.497772], [3.79758, 7.007174, 7.476183], [7.619825, 5.764202, 5.732058], [4.52112, 1.603732, 5.732058], [4.069418, 5.245447, 5.77], [6.070472, 3.683967, 5.526784], [3.092348, -0.394565, 5.732058]]}, "relaxed_by_dft_angstrom": {"symbols": ["Cu", "Cu", "Cu", "Cu", "Cu", "Cu", "Cu", "Cu", "Cu", "Cu", "Cu", "Cu", "Cu", "Cu", "Cu", "Cu", "Cu", "Cu", "Cu", "Cu", "Cu", "Zr", "Cu", "Cu", "Cu", "Cu", "Cu", "Cu", "Cu", "Cu", "Cu", "Cu", "Cu", "Cu", "Cu", "Cu", "Cu", "Cu", "Cu", "Cu", "Cu", "Cu", "Cu", "Cu", "Cu", "Cu", "Cu", "Cu", "Cu", "Cu", "Cu", "Cu", "Cu", "Cu", "Cu", "Cu", "Cu", "Cu", "Cu", "Cu", "Cu", "Cu", "Cu", "Cu", "Cu", "Cu", "Cu", "Cu", "Cu", "Cu", "Cu", "Cu", "Cu", "Cu", "Cu", "Cu", "Cu", "Cu", "Cu", "Cu", "Cu", "Cu", "Cu", "Cu", "Cu", "Cu", "Cu", "Cu", "Cu", "Cu", "Cu", "Cu", "Cu", "Cu", "Cu", "Cu", "Cu", "Cu", "Cu", "Cu"], "cell": [[7.587539, -2.52918, 0.0], [2.52918, 7.587539, 0.0], [0.0, 0.0, 18.470154]], "positions": [[7.263461, 2.408253, 14.936922], [2.287827, 2.347776, 14.936922], [2.276703, 4.948557, 14.721814], [9.853117, 5.020158, 14.936922], [7.41299, -0.098277, 14.926816], [8.61998, 3.667568, 16.664719], [3.520965, 3.700366, 16.664719], [6.052156, 1.129518, 16.643404], [1.012113, 1.154788, 16.727822], [8.616051, 1.175115, 16.664719], [9.852637, 4.954401, -0.024018], [7.306837, -0.103213, -0.031883], [7.329218, 2.407772, -0.024018], [2.288308, 2.413534, -0.024018], [2.276703, 4.948557, -0.007019], [1.012113, 1.154788, 1.715273], [8.581584, 1.152164, 1.739774], [8.597029, 3.702036, 1.739774], [3.543916, 3.665899, 1.739774], [6.021649, 1.149618, 1.80275], [2.255259, 2.208867, 3.569387], [2.276703, 4.948557, 3.793443], [4.675775, 2.509317, 3.568772], [7.425002, 0.020305, 3.568772], [7.124552, 2.440821, 3.569387], [8.146788, 2.110336, 12.790242], [2.585744, 3.231103, 12.790242], [9.555201, 4.136832, 12.790242], [6.525068, 0.195939, 12.784671], [1.012113, 1.154788, 13.008056], [2.276703, 4.948557, 10.989335], [4.322239, 3.438423, 11.061768], [6.320131, 1.946163, 11.069331], [8.354108, 0.373841, 11.061768], [7.818706, 3.929511, 11.061768], [6.590665, 0.159888, 9.28657], [1.012113, 1.154788, 9.273692], [8.086401, 2.160841, 9.258865], [2.535239, 3.170716, 9.258865], [9.605706, 4.197218, 9.258865], [8.344828, 0.361722, 7.478942], [2.771211, 1.378993, 7.502775], [2.276703, 4.948557, 7.494715], [4.334358, 3.429143, 7.478942], [6.294678, 1.924869, 7.502775], [2.576723, 3.146675, 5.776364], [9.564222, 4.221259, 5.776364], [6.519721, 0.171611, 5.734618], [1.012113, 1.154788, 5.536087], [8.06236, 2.119357, 5.776364], [2.198775, -0.121328, 14.926816], [7.346588, 4.870629, 14.926816], [4.805882, -0.109802, 14.708221], [4.794357, 2.497306, 14.926816], [4.877484, 4.959682, 14.936922], [3.566562, 1.136471, 16.643404], [6.045203, -1.356076, 16.643404], [3.524894, 6.192819, 16.664719], [6.070472, 3.683967, 16.727822], [6.088789, 6.238416, 16.643404], [4.799293, 2.391152, -0.031883], [4.811726, 4.960162, -0.024018], [2.304928, -0.116391, -0.031883], [7.341651, 4.976782, -0.031883], [4.805882, -0.109802, -0.015157], [6.070472, 3.683967, 1.715273], [6.119296, 6.218316, 1.80275], [3.546462, 1.105964, 1.80275], [6.065303, -1.325569, 1.80275], [3.559361, 6.21577, 1.739774], [7.46517, 4.858617, 3.568772], [4.805882, -0.109802, 3.777321], [9.885686, 5.159067, 3.569387], [5.016393, 4.927113, 3.569387], [2.186763, -0.23991, 3.568772], [3.086697, -0.415543, 12.784671], [7.640803, 5.758551, 12.784671], [4.500141, 1.609384, 12.784671], [3.994157, 5.257598, 12.790242], [6.070472, 3.683967, 13.008056], [4.805882, -0.109802, 10.990558], [6.861848, -1.624051, 11.069331], [3.786837, 6.994093, 11.061768], [5.820814, 5.421771, 11.069331], [2.749917, 1.404446, 11.069331], [4.054544, 5.207093, 9.258865], [6.070472, 3.683967, 9.273692], [3.021099, -0.379493, 9.28657], [7.604753, 5.692954, 9.28657], [4.536192, 1.674981, 9.28657], [5.846267, 5.443065, 7.502775], [7.806587, 3.938791, 7.478942], [4.805882, -0.109802, 7.549679], [6.840554, -1.598597, 7.502775], [3.796117, 7.006212, 7.478942], [7.616476, 5.763898, 5.734618], [4.524469, 1.604036, 5.734618], [4.078585, 5.248577, 5.776364], [6.070472, 3.683967, 5.536087], [3.092044, -0.391216, 5.734618]]}}], "run_times": ["r²SCAN equation of state in the DFT code (1 atoms): 16 s on 16 vCPUs (Intel Xeon).", "vibrations with the learned potential PET-OMat (108 atoms): 66 s on 16 vCPUs (Intel Xeon).", "search for sites, and vibrations, with the learned potential PET-OMat, 4 runs (88 to 108 atoms): 107 to 379 s each on 16 vCPUs (AMD EPYC, Intel Xeon).", "r²SCAN relaxation, 12 runs (88 to 108 atoms): 35 to 903 s each on 16 vCPUs (AMD EPYC, Intel Xeon).", "search for the boundary's structure with the learned potential PET-OMat, 3 runs (88 to 100 atoms): 44 to 54 s each on 16 vCPUs (Intel Xeon)."]}